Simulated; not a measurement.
{"material": "Tc in Ag at 550 K", "family": "solutes at the grain boundaries of a chip's metals", "design": {"metal": "Ag", "solute": "Tc", "kelvin": 550}, "subject": "A solute's segregation to high-angle grain boundaries of a metal", "method": "The DFT code: r²SCAN with PAW at 420 eV and Gaussian smearing of 0.2 eV, extrapolated to none, with spin where the host is Ni, and a starting spin on solutes that may keep one. One solute lies in a cube of 108 atoms, or at one of three high-angle boundaries in a periodic bicrystal of 88 to 100. The learned potential PET-OMat (or PET-MAD, for O and F in Ni) picks up to four sites at each, and DFT relaxes them. The boundaries' widths, the harmonic vibrations and the thermal expansion come from such a potential. White and Coghlan's isotherm combines the sites. Each energy is corrected, from DFT's stress, for the strain that the cell would release if the grain could swell or the boundary widen. The boundary's stiffness is the potential's.", "check_against_measurements": {"summary": "Fourteen pairs, eleven in Cu or Ni and one each in Al, Pt and Nb, were compared with tracer diffusion, Auger spectra, microanalysis and boundary energies (among them Divinski and co-workers' on Ag, Bi, Ge and Ni in Cu), whose methods can differ by 0.3 eV, and by 0.9 for Fe in Cu. The change between two solutes, which was tested only in Cu and Ni, was 0.28 eV off, against 0.46 for predicting no change (in Cu alone, 0.27 against 0.34), with 17 of 18 large changes in the right direction, and our values were on average 0.2 eV too strong, and up to 0.5, or 0.7 for Co in Nb, a metal that isn't offered because one of our boundaries in it is unsound. The measured values were about 0.6 of ours, so the error grows with the strength, and none stronger than −1.1 eV was checked outside Fe. In Fe, which isn't offered, ten pairs did worse than predicting no change (0.55 against 0.35). Six more pairs, whose measurements are probably only bounds, came out 0.2 to 0.7 eV stronger than those, and nothing checks a solute in Ag, the deepest site or the added volume. The clean boundaries' energies, which the reports print, failed a check against hot metals (0.92 J/m² in Cu, against 0.63).", "properties": {"free energy of segregation to the boundaries": {"bar": "missed, with an error in a change of 0.28 eV on the fourteen pairs that we picked after seeing the measurements and before calculating, which is just at the bar and beats the 0.46 of predicting no change, and of 0.47 eV, with 12 of 18 large changes in the right direction, under the rules as first written, where predicting no change gives 0.39", "least_change_taken_as_resolved": "0.55 eV"}}, "failed": {"a clean boundary's energy": "an error in a change of 0.60 in the logarithm, against a bar of 0.30 and 0.50 for predicting no change"}}, "limits": "Three ordered boundaries stand for a polycrystal's. The sites fill independently, so solutes neither attract nor repel one another, beyond their own images 7 to 10 Å away. Whether the solute would dissolve or precipitate isn't tested. A site is set aside if the boundary rebuilds around it and stays so without the solute. In the small cell one grain can slide about 1 Å towards a solute. Such sites are kept, and their number is rough. A solute with no preference comes out near −0.05 eV, since the sites that are counted can make several monolayers. A solute with spin starts from one state in each cell, and no lower one is sought. In test cells of non-magnetic metals, of which only Cu's had a grain boundary, other starts lowered none by more than 0.13 eV, except Co in Au (0.7 eV).", "values": [{"property": "volume that one dissolved atom adds", "value": -0.442, "unit": "Å³"}, {"property": "free energy of segregation to the boundaries", "value": -0.055, "unit": "eV"}, {"property": "segregation energy at the deepest site that was calculated", "value": -0.057, "unit": "eV"}], "free_energy_of_segregation_eV_by_kelvin": {"400": -0.049, "500": -0.053, "600": -0.058, "700": -0.063, "800": -0.07, "900": -0.077}, "report": "Ag is fcc here, with a = 4.105 Å and a bulk modulus of 102 GPa.\nIn the grain, Tc (in place of one Ag, 12 neighbours at 2.90 Å and the next at 4.11, +2.7 µB) changes the volume by -0.44 Å³, or -3% of one Ag atom's. The learned potential PET-OMat relaxed that cell, and r²SCAN relaxed it further.\nThe energy to move one Tc from the grain to each site, without vibrations, so that a negative one attracts it. The learned potential PET-OMat picked and first relaxed these sites, and r²SCAN in the DFT code relaxed them further wherever its forces asked for that. A site's number names a place in that clean boundary, and is the same for every solute in this metal. Its count can take in other sites that are nearly alike.\n  Σ5(210) tilt, clean 0.58 J/m² at 0 K:\n    -0.05 eV, counted as 10.6 sites/nm² (in place of one Ag, 0.0 Å from site 6, 12 neighbours at 2.78–2.97 Å and the next at 4.07, +2.6 µB)\n    -0.01 eV, counted as 10.6 sites/nm² (in place of one Ag, 0.0 Å from site 4, 12 neighbours at 2.81–3.01 Å and the next at 3.96, +2.7 µB)\n    +0.03 eV, counted as 10.6 sites/nm² (in place of one Ag, 0.0 Å from site 2, 11 neighbours at 2.82–2.98 Å and the next at 3.84, +2.8 µB)\n    +0.43 eV, counted as 5.3 sites/nm² (interstitial, 11 neighbours at 2.64–3.23 Å and the next at 4.15, +2.4 µB)\n  Σ9(221) tilt, clean 0.45 J/m² at 0 K:\n    +0.01 eV, counted as 15.8 sites/nm² (in place of one Ag, 0.0 Å from site 8, with like sites only 2.90 Å apart, 12 neighbours at 2.84–2.92 Å and the next at 4.02, +2.6 µB)\n    +0.08 eV, counted as 7.9 sites/nm² (in place of one Ag, 0.0 Å from site 7, with like sites only 2.90 Å apart, 11 neighbours at 2.84–2.92 Å and the next at 4.07, +2.8 µB)\n    +0.10 eV, counted as 7.9 sites/nm² (in place of one Ag, 0.0 Å from site 4, with like sites only 2.90 Å apart, 11 neighbours at 2.86–2.95 Å and the next at 3.57, +2.8 µB)\n  Σ5(100) twist, clean 0.47 J/m² at 0 K:\n    -0.06 eV, counted as 23.7 sites/nm² (in place of one Ag, 0.0 Å from site 3, with like sites only 2.85 Å apart, 12 neighbours at 2.85–3.02 Å and the next at 4.05, +2.6 µB)\n    -0.01 eV, counted as 4.7 sites/nm² (in place of one Ag, 0.0 Å from site 2, 12 neighbours at 2.97–3.04 Å and the next at 4.05, +3.0 µB)\n    +0.09 eV, counted as 19.0 sites/nm² (in place of one Ag, 0.0 Å from site 1, with like sites only 2.71 Å apart, 10 neighbours at 2.69–2.96 Å and the next at 3.64, +2.7 µB)\nTo the three boundaries together, at 550 K and a quarter of a monolayer, the free energy of segregation is -0.05 eV. It would be -0.07 without the vibrations and thermal expansion, which are the learned potential's, on the structures that it relaxed.", "cells": [{"cell": "clean grain", "dft_version": "0.2.0", "k_mesh": [6, 6, 6], "energy_eV": -821225.5032094361, "stress_GPa": [[0.0319, -0.0, 0.0], [-0.0, 0.0319, -0.0], [0.0, -0.0, 0.0319]], "total_site_moment_bohr_magnetons": 0.0, "start_made_by": "the ideal lattice", "start_angstrom": {"symbols": ["Ag", "Ag", "Ag", "Ag", "Ag", "Ag", "Ag", "Ag", "Ag", "Ag", "Ag", "Ag", "Ag", "Ag", "Ag", "Ag", "Ag", "Ag", "Ag", "Ag", "Ag", "Ag", "Ag", "Ag", "Ag", "Ag", "Ag", "Ag", "Ag", "Ag", "Ag", "Ag", "Ag", "Ag", "Ag", "Ag", "Ag", "Ag", "Ag", "Ag", "Ag", "Ag", "Ag", "Ag", "Ag", "Ag", "Ag", "Ag", "Ag", "Ag", "Ag", "Ag", "Ag", "Ag", "Ag", "Ag", "Ag", "Ag", "Ag", "Ag", "Ag", "Ag", "Ag", "Ag", "Ag", "Ag", "Ag", "Ag", "Ag", "Ag", "Ag", "Ag", "Ag", "Ag", "Ag", "Ag", "Ag", "Ag", "Ag", "Ag", "Ag", "Ag", "Ag", "Ag", "Ag", "Ag", "Ag", "Ag", "Ag", "Ag", "Ag", "Ag", "Ag", "Ag", "Ag", "Ag", "Ag", "Ag", "Ag", "Ag", "Ag", "Ag", "Ag", "Ag", "Ag", "Ag", "Ag", "Ag"], "cell": [[12.3144, 0.0, 0.0], [0.0, 12.3144, 0.0], [0.0, 0.0, 12.3144]], "positions": [[0.0, 0.0, 0.0], [0.0, 2.0524, 2.0524], [2.0524, 0.0, 2.0524], [2.0524, 2.0524, 0.0], [0.0, 0.0, 4.1048], [0.0, 2.0524, 6.1572], [2.0524, 0.0, 6.1572], [2.0524, 2.0524, 4.1048], [0.0, 0.0, 8.2096], [0.0, 2.0524, 10.262], [2.0524, 0.0, 10.262], [2.0524, 2.0524, 8.2096], [0.0, 4.1048, 0.0], [0.0, 6.1572, 2.0524], [2.0524, 4.1048, 2.0524], [2.0524, 6.1572, 0.0], [0.0, 4.1048, 4.1048], [0.0, 6.1572, 6.1572], [2.0524, 4.1048, 6.1572], [2.0524, 6.1572, 4.1048], [0.0, 4.1048, 8.2096], [0.0, 6.1572, 10.262], [2.0524, 4.1048, 10.262], [2.0524, 6.1572, 8.2096], [0.0, 8.2096, 0.0], [0.0, 10.262, 2.0524], [2.0524, 8.2096, 2.0524], [2.0524, 10.262, 0.0], [0.0, 8.2096, 4.1048], [0.0, 10.262, 6.1572], [2.0524, 8.2096, 6.1572], [2.0524, 10.262, 4.1048], [0.0, 8.2096, 8.2096], [0.0, 10.262, 10.262], [2.0524, 8.2096, 10.262], [2.0524, 10.262, 8.2096], [4.1048, 0.0, 0.0], [4.1048, 2.0524, 2.0524], [6.1572, 0.0, 2.0524], [6.1572, 2.0524, 0.0], [4.1048, 0.0, 4.1048], [4.1048, 2.0524, 6.1572], [6.1572, 0.0, 6.1572], [6.1572, 2.0524, 4.1048], [4.1048, 0.0, 8.2096], [4.1048, 2.0524, 10.262], [6.1572, 0.0, 10.262], [6.1572, 2.0524, 8.2096], [4.1048, 4.1048, 0.0], [4.1048, 6.1572, 2.0524], [6.1572, 4.1048, 2.0524], [6.1572, 6.1572, 0.0], [4.1048, 4.1048, 4.1048], [4.1048, 6.1572, 6.1572], [6.1572, 4.1048, 6.1572], [6.1572, 6.1572, 4.1048], [4.1048, 4.1048, 8.2096], [4.1048, 6.1572, 10.262], [6.1572, 4.1048, 10.262], [6.1572, 6.1572, 8.2096], [4.1048, 8.2096, 0.0], [4.1048, 10.262, 2.0524], [6.1572, 8.2096, 2.0524], [6.1572, 10.262, 0.0], [4.1048, 8.2096, 4.1048], [4.1048, 10.262, 6.1572], [6.1572, 8.2096, 6.1572], [6.1572, 10.262, 4.1048], [4.1048, 8.2096, 8.2096], [4.1048, 10.262, 10.262], [6.1572, 8.2096, 10.262], [6.1572, 10.262, 8.2096], [8.2096, 0.0, 0.0], [8.2096, 2.0524, 2.0524], [10.262, 0.0, 2.0524], [10.262, 2.0524, 0.0], [8.2096, 0.0, 4.1048], [8.2096, 2.0524, 6.1572], [10.262, 0.0, 6.1572], [10.262, 2.0524, 4.1048], [8.2096, 0.0, 8.2096], [8.2096, 2.0524, 10.262], [10.262, 0.0, 10.262], [10.262, 2.0524, 8.2096], [8.2096, 4.1048, 0.0], [8.2096, 6.1572, 2.0524], [10.262, 4.1048, 2.0524], [10.262, 6.1572, 0.0], [8.2096, 4.1048, 4.1048], [8.2096, 6.1572, 6.1572], [10.262, 4.1048, 6.1572], [10.262, 6.1572, 4.1048], [8.2096, 4.1048, 8.2096], [8.2096, 6.1572, 10.262], [10.262, 4.1048, 10.262], [10.262, 6.1572, 8.2096], [8.2096, 8.2096, 0.0], [8.2096, 10.262, 2.0524], [10.262, 8.2096, 2.0524], [10.262, 10.262, 0.0], [8.2096, 8.2096, 4.1048], [8.2096, 10.262, 6.1572], [10.262, 8.2096, 6.1572], [10.262, 10.262, 4.1048], [8.2096, 8.2096, 8.2096], [8.2096, 10.262, 10.262], [10.262, 8.2096, 10.262], [10.262, 10.262, 8.2096]]}, "relaxed_by_dft_angstrom": {"symbols": ["Ag", "Ag", "Ag", "Ag", "Ag", "Ag", "Ag", "Ag", "Ag", "Ag", "Ag", "Ag", "Ag", "Ag", "Ag", "Ag", "Ag", "Ag", "Ag", "Ag", "Ag", "Ag", "Ag", "Ag", "Ag", "Ag", "Ag", "Ag", "Ag", "Ag", "Ag", "Ag", "Ag", "Ag", "Ag", "Ag", "Ag", "Ag", "Ag", "Ag", "Ag", "Ag", "Ag", "Ag", "Ag", "Ag", "Ag", "Ag", "Ag", "Ag", "Ag", "Ag", "Ag", "Ag", "Ag", "Ag", "Ag", "Ag", "Ag", "Ag", "Ag", "Ag", "Ag", "Ag", "Ag", "Ag", "Ag", "Ag", "Ag", "Ag", "Ag", "Ag", "Ag", "Ag", "Ag", "Ag", "Ag", "Ag", "Ag", "Ag", "Ag", "Ag", "Ag", "Ag", "Ag", "Ag", "Ag", "Ag", "Ag", "Ag", "Ag", "Ag", "Ag", "Ag", "Ag", "Ag", "Ag", "Ag", "Ag", "Ag", "Ag", "Ag", "Ag", "Ag", "Ag", "Ag", "Ag", "Ag"], "cell": [[12.3144, 0.0, 0.0], [0.0, 12.3144, 0.0], [0.0, 0.0, 12.3144]], "positions": [[0.0, 0.0, 0.0], [0.0, 2.0524, 2.0524], [2.0524, 0.0, 2.0524], [2.0524, 2.0524, 0.0], [0.0, 0.0, 4.1048], [0.0, 2.0524, 6.1572], [2.0524, 0.0, 6.1572], [2.0524, 2.0524, 4.1048], [0.0, 0.0, 8.2096], [0.0, 2.0524, 10.262], [2.0524, 0.0, 10.262], [2.0524, 2.0524, 8.2096], [0.0, 4.1048, 0.0], [0.0, 6.1572, 2.0524], [2.0524, 4.1048, 2.0524], [2.0524, 6.1572, 0.0], [0.0, 4.1048, 4.1048], [0.0, 6.1572, 6.1572], [2.0524, 4.1048, 6.1572], [2.0524, 6.1572, 4.1048], [0.0, 4.1048, 8.2096], [0.0, 6.1572, 10.262], [2.0524, 4.1048, 10.262], [2.0524, 6.1572, 8.2096], [0.0, 8.2096, 0.0], [0.0, 10.262, 2.0524], [2.0524, 8.2096, 2.0524], [2.0524, 10.262, 0.0], [0.0, 8.2096, 4.1048], [0.0, 10.262, 6.1572], [2.0524, 8.2096, 6.1572], [2.0524, 10.262, 4.1048], [0.0, 8.2096, 8.2096], [0.0, 10.262, 10.262], [2.0524, 8.2096, 10.262], [2.0524, 10.262, 8.2096], [4.1048, 0.0, 0.0], [4.1048, 2.0524, 2.0524], [6.1572, 0.0, 2.0524], [6.1572, 2.0524, 0.0], [4.1048, 0.0, 4.1048], [4.1048, 2.0524, 6.1572], [6.1572, 0.0, 6.1572], [6.1572, 2.0524, 4.1048], [4.1048, 0.0, 8.2096], [4.1048, 2.0524, 10.262], [6.1572, 0.0, 10.262], [6.1572, 2.0524, 8.2096], [4.1048, 4.1048, 0.0], [4.1048, 6.1572, 2.0524], [6.1572, 4.1048, 2.0524], [6.1572, 6.1572, 0.0], [4.1048, 4.1048, 4.1048], [4.1048, 6.1572, 6.1572], [6.1572, 4.1048, 6.1572], [6.1572, 6.1572, 4.1048], [4.1048, 4.1048, 8.2096], [4.1048, 6.1572, 10.262], [6.1572, 4.1048, 10.262], [6.1572, 6.1572, 8.2096], [4.1048, 8.2096, 0.0], [4.1048, 10.262, 2.0524], [6.1572, 8.2096, 2.0524], [6.1572, 10.262, 0.0], [4.1048, 8.2096, 4.1048], [4.1048, 10.262, 6.1572], [6.1572, 8.2096, 6.1572], [6.1572, 10.262, 4.1048], [4.1048, 8.2096, 8.2096], [4.1048, 10.262, 10.262], [6.1572, 8.2096, 10.262], [6.1572, 10.262, 8.2096], [8.2096, 0.0, 0.0], [8.2096, 2.0524, 2.0524], [10.262, 0.0, 2.0524], [10.262, 2.0524, 0.0], [8.2096, 0.0, 4.1048], [8.2096, 2.0524, 6.1572], [10.262, 0.0, 6.1572], [10.262, 2.0524, 4.1048], [8.2096, 0.0, 8.2096], [8.2096, 2.0524, 10.262], [10.262, 0.0, 10.262], [10.262, 2.0524, 8.2096], [8.2096, 4.1048, 0.0], [8.2096, 6.1572, 2.0524], [10.262, 4.1048, 2.0524], [10.262, 6.1572, 0.0], [8.2096, 4.1048, 4.1048], [8.2096, 6.1572, 6.1572], [10.262, 4.1048, 6.1572], [10.262, 6.1572, 4.1048], [8.2096, 4.1048, 8.2096], [8.2096, 6.1572, 10.262], [10.262, 4.1048, 10.262], [10.262, 6.1572, 8.2096], [8.2096, 8.2096, 0.0], [8.2096, 10.262, 2.0524], [10.262, 8.2096, 2.0524], [10.262, 10.262, 0.0], [8.2096, 8.2096, 4.1048], [8.2096, 10.262, 6.1572], [10.262, 8.2096, 6.1572], [10.262, 10.262, 4.1048], [8.2096, 8.2096, 8.2096], [8.2096, 10.262, 10.262], [10.262, 8.2096, 10.262], [10.262, 10.262, 8.2096]]}}, {"cell": "grain with one Tc", "site": "in place of one Ag, 12 neighbours at 2.90 Å and the next at 4.11, +2.7 µB", "energy_from_the_grain_eV": 0.0, "dft_version": "0.2.0", "k_mesh": [6, 6, 6], "energy_eV": -819028.8786997467, "stress_GPa": [[0.0561, 0.0, -0.0], [0.0, 0.0561, -0.0], [-0.0, -0.0, 0.0561]], "total_site_moment_bohr_magnetons": 2.77, "start_made_by": "relaxation in the learned potential PET-OMat", "start_angstrom": {"symbols": ["Tc", "Ag", "Ag", "Ag", "Ag", "Ag", "Ag", "Ag", "Ag", "Ag", "Ag", "Ag", "Ag", "Ag", "Ag", "Ag", "Ag", "Ag", "Ag", "Ag", "Ag", "Ag", "Ag", "Ag", "Ag", "Ag", "Ag", "Ag", "Ag", "Ag", "Ag", "Ag", "Ag", "Ag", "Ag", "Ag", "Ag", "Ag", "Ag", "Ag", "Ag", "Ag", "Ag", "Ag", "Ag", "Ag", "Ag", "Ag", "Ag", "Ag", "Ag", "Ag", "Ag", "Ag", "Ag", "Ag", "Ag", "Ag", "Ag", "Ag", "Ag", "Ag", "Ag", "Ag", "Ag", "Ag", "Ag", "Ag", "Ag", "Ag", "Ag", "Ag", "Ag", "Ag", "Ag", "Ag", "Ag", "Ag", "Ag", "Ag", "Ag", "Ag", "Ag", "Ag", "Ag", "Ag", "Ag", "Ag", "Ag", "Ag", "Ag", "Ag", "Ag", "Ag", "Ag", "Ag", "Ag", "Ag", "Ag", "Ag", "Ag", "Ag", "Ag", "Ag", "Ag", "Ag", "Ag", "Ag"], "cell": [[12.3144, 0.0, 0.0], [0.0, 12.3144, 0.0], [0.0, 0.0, 12.3144]], "positions": [[0.001142, 0.002503, 0.005775], [0.001142, 2.037984, 2.041256], [2.036622, 0.002503, 2.041256], [2.036622, 2.037984, 0.005775], [0.001142, 0.002503, 4.11377], [0.001142, 2.054202, 6.162975], [2.05284, 0.002503, 6.162975], [2.051025, 2.052386, 4.108137], [0.001142, 0.002503, 8.212181], [0.001142, 2.037984, 10.284695], [2.036622, 0.002503, 10.284695], [2.051025, 2.052386, 8.217813], [0.001142, 4.110498, 0.005775], [0.001142, 6.159703, 2.057474], [2.051025, 4.104865, 2.055658], [2.05284, 6.159703, 0.005775], [0.001142, 4.102102, 4.105374], [0.001142, 6.159703, 6.162975], [2.05169, 4.105894, 6.162975], [2.05169, 6.159703, 4.109166], [0.001142, 4.102102, 8.220576], [0.001142, 6.159703, 10.268477], [2.051025, 4.104865, 10.270292], [2.05169, 6.159703, 8.216784], [0.001142, 8.208909, 0.005775], [0.001142, 10.281423, 2.041256], [2.051025, 8.214541, 2.055658], [2.036622, 10.281423, 0.005775], [0.001142, 8.217304, 4.105374], [0.001142, 10.265205, 6.162975], [2.05169, 8.213512, 6.162975], [2.051025, 10.26702, 4.108137], [0.001142, 8.217304, 8.220576], [0.001142, 10.281423, 10.284695], [2.051025, 8.214541, 10.270292], [2.051025, 10.26702, 8.217813], [4.109136, 0.002503, 0.005775], [4.103503, 2.052386, 2.055658], [6.158342, 0.002503, 2.057474], [6.158342, 2.054202, 0.005775], [4.10074, 0.002503, 4.105374], [4.104533, 2.053051, 6.162975], [6.158342, 0.002503, 6.162975], [6.158342, 2.053051, 4.109166], [4.10074, 0.002503, 8.220576], [4.103503, 2.052386, 10.270292], [6.158342, 0.002503, 10.268477], [6.158342, 2.053051, 8.216784], [4.10074, 4.102102, 0.005775], [4.104533, 6.159703, 2.056323], [6.158342, 4.105894, 2.056323], [6.158342, 6.159703, 0.005775], [4.104418, 4.10578, 4.109052], [4.104517, 6.159703, 6.162975], [6.158342, 4.105879, 6.162975], [6.158342, 6.159703, 4.109151], [4.104418, 4.10578, 8.216899], [4.104533, 6.159703, 10.269627], [6.158342, 4.105894, 10.269627], [6.158342, 6.159703, 8.216799], [4.10074, 8.217304, 0.005775], [4.103503, 10.26702, 2.055658], [6.158342, 8.213512, 2.056323], [6.158342, 10.265205, 0.005775], [4.104418, 8.213627, 4.109052], [4.104533, 10.266355, 6.162975], [6.158342, 8.213527, 6.162975], [6.158342, 10.266355, 4.109166], [4.104418, 8.213627, 8.216899], [4.103503, 10.26702, 10.270292], [6.158342, 8.213512, 10.269627], [6.158342, 10.266355, 8.216784], [8.207547, 0.002503, 0.005775], [8.21318, 2.052386, 2.055658], [10.280061, 0.002503, 2.041256], [10.280061, 2.037984, 0.005775], [8.215943, 0.002503, 4.105374], [8.21215, 2.053051, 6.162975], [10.263843, 0.002503, 6.162975], [10.265658, 2.052386, 4.108137], [8.215943, 0.002503, 8.220576], [8.21318, 2.052386, 10.270292], [10.280061, 0.002503, 10.284695], [10.265658, 2.052386, 8.217813], [8.215943, 4.102102, 0.005775], [8.21215, 6.159703, 2.056323], [10.265658, 4.104865, 2.055658], [10.263843, 6.159703, 0.005775], [8.212265, 4.10578, 4.109052], [8.212166, 6.159703, 6.162975], [10.264993, 4.105894, 6.162975], [10.264993, 6.159703, 4.109166], [8.212265, 4.10578, 8.216899], [8.21215, 6.159703, 10.269627], [10.265658, 4.104865, 10.270292], [10.264993, 6.159703, 8.216784], [8.215943, 8.217304, 0.005775], [8.21318, 10.26702, 2.055658], [10.265658, 8.214541, 2.055658], [10.280061, 10.281423, 0.005775], [8.212265, 8.213627, 4.109052], [8.21215, 10.266355, 6.162975], [10.264993, 8.213512, 6.162975], [10.265658, 10.26702, 4.108137], [8.212265, 8.213627, 8.216899], [8.21318, 10.26702, 10.270292], [10.265658, 8.214541, 10.270292], [10.265658, 10.26702, 8.217813]]}, "relaxed_by_dft_angstrom": {"symbols": ["Tc", "Ag", "Ag", "Ag", "Ag", "Ag", "Ag", "Ag", "Ag", "Ag", "Ag", "Ag", "Ag", "Ag", "Ag", "Ag", "Ag", "Ag", "Ag", "Ag", "Ag", "Ag", "Ag", "Ag", "Ag", "Ag", "Ag", "Ag", "Ag", "Ag", "Ag", "Ag", "Ag", "Ag", "Ag", "Ag", "Ag", "Ag", "Ag", "Ag", "Ag", "Ag", "Ag", "Ag", "Ag", "Ag", "Ag", "Ag", "Ag", "Ag", "Ag", "Ag", "Ag", "Ag", "Ag", "Ag", "Ag", "Ag", "Ag", "Ag", "Ag", "Ag", "Ag", "Ag", "Ag", "Ag", "Ag", "Ag", "Ag", "Ag", "Ag", "Ag", "Ag", "Ag", "Ag", "Ag", "Ag", "Ag", "Ag", "Ag", "Ag", "Ag", "Ag", "Ag", "Ag", "Ag", "Ag", "Ag", "Ag", "Ag", "Ag", "Ag", "Ag", "Ag", "Ag", "Ag", "Ag", "Ag", "Ag", "Ag", "Ag", "Ag", "Ag", "Ag", "Ag", "Ag", "Ag", "Ag"], "cell": [[12.3144, 0.0, 0.0], [0.0, 12.3144, 0.0], [0.0, 0.0, 12.3144]], "positions": [[0.001142, 0.002503, 0.005775], [0.001142, 2.050267, 2.053539], [2.048906, 0.002503, 2.053539], [2.048906, 2.050267, 0.005775], [0.001142, 0.002503, 4.1162], [0.001142, 2.055994, 6.162975], [2.054633, 0.002503, 6.162975], [2.052972, 2.054333, 4.111042], [0.001142, 0.002503, 8.20975], [0.001142, 2.050267, 10.272411], [2.048906, 0.002503, 10.272411], [2.052972, 2.054333, 8.214908], [0.001142, 4.112928, 0.005775], [0.001142, 6.159703, 2.059266], [2.052972, 4.10777, 2.057605], [2.054633, 6.159703, 0.005775], [0.001142, 4.106086, 4.109358], [0.001142, 6.159703, 6.162975], [2.053611, 4.107489, 6.162975], [2.053611, 6.159703, 4.110761], [0.001142, 4.106086, 8.216592], [0.001142, 6.159703, 10.266684], [2.052972, 4.10777, 10.268345], [2.053611, 6.159703, 8.215189], [0.001142, 8.206478, 0.005775], [0.001142, 10.269139, 2.053539], [2.052972, 8.211636, 2.057605], [2.048906, 10.269139, 0.005775], [0.001142, 8.21332, 4.109358], [0.001142, 10.263412, 6.162975], [2.053611, 8.211917, 6.162975], [2.052972, 10.265073, 4.111042], [0.001142, 8.21332, 8.216592], [0.001142, 10.269139, 10.272411], [2.052972, 8.211636, 10.268345], [2.052972, 10.265073, 8.214908], [4.111566, 0.002503, 0.005775], [4.106409, 2.054333, 2.057605], [6.158342, 0.002503, 2.059266], [6.158342, 2.055994, 0.005775], [4.104725, 0.002503, 4.109358], [4.106128, 2.054973, 6.162975], [6.158342, 0.002503, 6.162975], [6.158342, 2.054973, 4.110761], [4.104725, 0.002503, 8.216592], [4.106409, 2.054333, 10.268345], [6.158342, 0.002503, 10.266684], [6.158342, 2.054973, 8.215189], [4.104725, 4.106086, 0.005775], [4.106128, 6.159703, 2.058245], [6.158342, 4.107489, 2.058245], [6.158342, 6.159703, 0.005775], [4.105636, 4.106997, 4.110269], [4.105931, 6.159703, 6.162975], [6.158342, 4.107292, 6.162975], [6.158342, 6.159703, 4.110564], [4.105636, 4.106997, 8.215681], [4.106128, 6.159703, 10.267705], [6.158342, 4.107489, 10.267705], [6.158342, 6.159703, 8.215386], [4.104725, 8.21332, 0.005775], [4.106409, 10.265073, 2.057605], [6.158342, 8.211917, 2.058245], [6.158342, 10.263412, 0.005775], [4.105636, 8.212409, 4.110269], [4.106128, 10.264433, 6.162975], [6.158342, 8.212114, 6.162975], [6.158342, 10.264433, 4.110761], [4.105636, 8.212409, 8.215681], [4.106409, 10.265073, 10.268345], [6.158342, 8.211917, 10.267705], [6.158342, 10.264433, 8.215189], [8.205117, 0.002503, 0.005775], [8.210275, 2.054333, 2.057605], [10.267778, 0.002503, 2.053539], [10.267778, 2.050267, 0.005775], [8.211959, 0.002503, 4.109358], [8.210556, 2.054973, 6.162975], [10.26205, 0.002503, 6.162975], [10.263711, 2.054333, 4.111042], [8.211959, 0.002503, 8.216592], [8.210275, 2.054333, 10.268345], [10.267778, 0.002503, 10.272411], [10.263711, 2.054333, 8.214908], [8.211959, 4.106086, 0.005775], [8.210556, 6.159703, 2.058245], [10.263711, 4.10777, 2.057605], [10.26205, 6.159703, 0.005775], [8.211047, 4.106997, 4.110269], [8.210752, 6.159703, 6.162975], [10.263072, 4.107489, 6.162975], [10.263072, 6.159703, 4.110761], [8.211047, 4.106997, 8.215681], [8.210556, 6.159703, 10.267705], [10.263711, 4.10777, 10.268345], [10.263072, 6.159703, 8.215189], [8.211959, 8.21332, 0.005775], [8.210275, 10.265073, 2.057605], [10.263711, 8.211636, 2.057605], [10.267778, 10.269139, 0.005775], [8.211047, 8.212409, 4.110269], [8.210556, 10.264433, 6.162975], [10.263072, 8.211917, 6.162975], [10.263711, 10.265073, 4.111042], [8.211047, 8.212409, 8.215681], [8.210275, 10.265073, 10.268345], [10.263711, 8.211636, 10.268345], [10.263711, 10.265073, 8.214908]]}}, {"cell": "clean Σ5(210) tilt boundary", "dft_version": "0.2.0", "k_mesh": [4, 4, 2], "energy_eV": -669141.2362920506, "stress_GPa": [[1.3057, 0.0132, -0.051], [0.0132, 1.2014, -0.0034], [-0.051, -0.0034, -0.1308]], "total_site_moment_bohr_magnetons": 0.0, "start_made_by": "relaxation in the learned potential PET-OMat", "start_angstrom": {"symbols": ["Ag", "Ag", "Ag", "Ag", "Ag", "Ag", "Ag", "Ag", "Ag", "Ag", "Ag", "Ag", "Ag", "Ag", "Ag", "Ag", "Ag", "Ag", "Ag", "Ag", "Ag", "Ag", "Ag", "Ag", "Ag", "Ag", "Ag", "Ag", "Ag", "Ag", "Ag", "Ag", "Ag", "Ag", "Ag", "Ag", "Ag", "Ag", "Ag", "Ag", "Ag", "Ag", "Ag", "Ag", "Ag", "Ag", "Ag", "Ag", "Ag", "Ag", "Ag", "Ag", "Ag", "Ag", "Ag", "Ag", "Ag", "Ag", "Ag", "Ag", "Ag", "Ag", "Ag", "Ag", "Ag", "Ag", "Ag", "Ag", "Ag", "Ag", "Ag", "Ag", "Ag", "Ag", "Ag", "Ag", "Ag", "Ag", "Ag", "Ag", "Ag", "Ag", "Ag", "Ag", "Ag", "Ag", "Ag", "Ag"], "cell": [[8.2096, 0.0, 0.0], [0.0, 9.178612, 0.0], [-2.086607, -0.99435, 21.018016]], "positions": [[4.089024, 8.256293, 16.627989], [6.142003, 0.903099, 17.234686], [4.088238, 2.681106, 18.264628], [4.086568, -0.025591, 19.234458], [6.138613, 1.785437, 20.091038], [6.138216, -0.969937, 21.029287], [2.067226, 1.858345, 0.949521], [4.119271, 3.669373, 1.806101], [4.117601, 0.962676, 2.775931], [2.063837, 2.740683, 3.805873], [2.064415, -0.023205, 4.41257], [4.09485, 1.889257, 15.314004], [6.152598, 3.696164, 14.006377], [2.047159, 0.931087, 13.394127], [4.10083, 2.707846, 12.372194], [4.102263, 0.012988, 11.399989], [2.05052, 1.821891, 10.520279], [4.103576, 3.630794, 9.64057], [4.10501, 0.935936, 8.668365], [6.158681, 2.712695, 7.646432], [2.053241, -0.052382, 7.034182], [4.11099, 1.754525, 5.726555], [6.141424, 3.666987, 16.627989], [-0.015197, 5.492405, 17.234686], [6.140638, 7.270412, 18.264628], [6.138968, 4.563715, 19.234458], [-0.018587, 6.374743, 20.091038], [-0.018984, 3.619369, 21.029287], [4.119626, 6.447651, 0.949521], [6.171671, 8.258678, 1.806101], [6.170001, 5.551982, 2.775931], [4.116237, 7.329989, 3.805873], [4.116815, 4.566101, 4.41257], [6.14725, 6.478562, 15.314004], [-0.004602, 8.28547, 14.006377], [4.099559, 5.520393, 13.394127], [6.15323, 7.297152, 12.372194], [6.154663, 4.602294, 11.399989], [4.10292, 6.411197, 10.520279], [6.155976, 8.2201, 9.64057], [6.15741, 5.525242, 8.668365], [0.001481, 7.302001, 7.646432], [4.105641, 4.536924, 7.034182], [6.16339, 6.343831, 5.726555], [-0.015776, 8.256293, 16.627989], [2.037203, 0.903099, 17.234686], [-0.016562, 2.681106, 18.264628], [-0.018232, -0.025591, 19.234458], [2.033813, 1.785437, 20.091038], [2.033416, -0.969937, 21.029287], [6.172026, 1.858345, 0.949521], [0.014471, 3.669373, 1.806101], [0.012801, 0.962676, 2.775931], [6.168637, 2.740683, 3.805873], [6.169215, -0.023205, 4.41257], [-0.00995, 1.889257, 15.314004], [2.047798, 3.696164, 14.006377], [6.151959, 0.931087, 13.394127], [-0.00397, 2.707846, 12.372194], [-0.002537, 0.012988, 11.399989], [6.15532, 1.821891, 10.520279], [-0.001224, 3.630794, 9.64057], [0.00021, 0.935936, 8.668365], [2.053881, 2.712695, 7.646432], [6.158041, -0.052382, 7.034182], [0.00619, 1.754525, 5.726555], [2.036624, 3.666987, 16.627989], [4.089603, 5.492405, 17.234686], [2.035838, 7.270412, 18.264628], [2.034168, 4.563715, 19.234458], [4.086213, 6.374743, 20.091038], [4.085816, 3.619369, 21.029287], [0.014826, 6.447651, 0.949521], [2.066871, 8.258678, 1.806101], [2.065201, 5.551982, 2.775931], [0.011437, 7.329989, 3.805873], [0.012015, 4.566101, 4.41257], [2.04245, 6.478562, 15.314004], [4.100198, 8.28547, 14.006377], [-0.005241, 5.520393, 13.394127], [2.04843, 7.297152, 12.372194], [2.049863, 4.602294, 11.399989], [-0.00188, 6.411197, 10.520279], [2.051176, 8.2201, 9.64057], [2.05261, 5.525242, 8.668365], [4.106281, 7.302001, 7.646432], [0.000841, 4.536924, 7.034182], [2.05859, 6.343831, 5.726555]]}, "relaxed_by_dft_angstrom": {"symbols": ["Ag", "Ag", "Ag", "Ag", "Ag", "Ag", "Ag", "Ag", "Ag", "Ag", "Ag", "Ag", "Ag", "Ag", "Ag", "Ag", "Ag", "Ag", "Ag", "Ag", "Ag", "Ag", "Ag", "Ag", "Ag", "Ag", "Ag", "Ag", "Ag", "Ag", "Ag", "Ag", "Ag", "Ag", "Ag", "Ag", "Ag", "Ag", "Ag", "Ag", "Ag", "Ag", "Ag", "Ag", "Ag", "Ag", "Ag", "Ag", "Ag", "Ag", "Ag", "Ag", "Ag", "Ag", "Ag", "Ag", "Ag", "Ag", "Ag", "Ag", "Ag", "Ag", "Ag", "Ag", "Ag", "Ag", "Ag", "Ag", "Ag", "Ag", "Ag", "Ag", "Ag", "Ag", "Ag", "Ag", "Ag", "Ag", "Ag", "Ag", "Ag", "Ag", "Ag", "Ag", "Ag", "Ag", "Ag", "Ag"], "cell": [[8.2096, 0.0, 0.0], [0.0, 9.178612, 0.0], [-2.086607, -0.99435, 21.018016]], "positions": [[4.089024, 8.256293, 16.627989], [6.142003, 0.903099, 17.234686], [4.088238, 2.681106, 18.264628], [4.086568, -0.025591, 19.234458], [6.138613, 1.785437, 20.091038], [6.138216, -0.969937, 21.029287], [2.067226, 1.858345, 0.949521], [4.119271, 3.669373, 1.806101], [4.117601, 0.962676, 2.775931], [2.063837, 2.740683, 3.805873], [2.064415, -0.023205, 4.41257], [4.09485, 1.889257, 15.314004], [6.152598, 3.696164, 14.006377], [2.047159, 0.931087, 13.394127], [4.10083, 2.707846, 12.372194], [4.102263, 0.012988, 11.399989], [2.05052, 1.821891, 10.520279], [4.103576, 3.630794, 9.64057], [4.10501, 0.935936, 8.668365], [6.158681, 2.712695, 7.646432], [2.053241, -0.052382, 7.034182], [4.11099, 1.754525, 5.726555], [6.141424, 3.666987, 16.627989], [-0.015197, 5.492405, 17.234686], [6.140638, 7.270412, 18.264628], [6.138968, 4.563715, 19.234458], [-0.018587, 6.374743, 20.091038], [-0.018984, 3.619369, 21.029287], [4.119626, 6.447651, 0.949521], [6.171671, 8.258679, 1.806101], [6.170001, 5.551982, 2.775931], [4.116237, 7.329989, 3.805873], [4.116815, 4.566101, 4.41257], [6.14725, 6.478563, 15.314004], [-0.004602, 8.28547, 14.006377], [4.099559, 5.520393, 13.394127], [6.15323, 7.297152, 12.372194], [6.154663, 4.602294, 11.399989], [4.10292, 6.411197, 10.520279], [6.155976, 8.2201, 9.64057], [6.15741, 5.525242, 8.668365], [0.001481, 7.302001, 7.646432], [4.105641, 4.536924, 7.034182], [6.16339, 6.343831, 5.726555], [-0.015776, 8.256293, 16.627989], [2.037203, 0.903099, 17.234686], [-0.016562, 2.681106, 18.264628], [-0.018232, -0.025591, 19.234458], [2.033813, 1.785437, 20.091038], [2.033416, -0.969937, 21.029287], [6.172026, 1.858345, 0.949521], [0.014471, 3.669373, 1.806101], [0.012801, 0.962676, 2.775931], [6.168637, 2.740683, 3.805873], [6.169215, -0.023205, 4.41257], [-0.00995, 1.889257, 15.314004], [2.047798, 3.696164, 14.006377], [6.151959, 0.931087, 13.394127], [-0.00397, 2.707846, 12.372194], [-0.002537, 0.012988, 11.399989], [6.15532, 1.821891, 10.520279], [-0.001224, 3.630794, 9.64057], [0.00021, 0.935936, 8.668365], [2.053881, 2.712695, 7.646432], [6.158041, -0.052382, 7.034182], [0.00619, 1.754525, 5.726555], [2.036624, 3.666987, 16.627989], [4.089603, 5.492405, 17.234686], [2.035838, 7.270412, 18.264628], [2.034168, 4.563715, 19.234458], [4.086213, 6.374743, 20.091038], [4.085816, 3.619369, 21.029287], [0.014826, 6.447651, 0.949521], [2.066871, 8.258679, 1.806101], [2.065201, 5.551982, 2.775931], [0.011437, 7.329989, 3.805873], [0.012015, 4.566101, 4.41257], [2.04245, 6.478563, 15.314004], [4.100198, 8.28547, 14.006377], [-0.005241, 5.520393, 13.394127], [2.04843, 7.297152, 12.372194], [2.049863, 4.602294, 11.399989], [-0.00188, 6.411197, 10.520279], [2.051176, 8.2201, 9.64057], [2.05261, 5.525242, 8.668365], [4.106281, 7.302001, 7.646432], [0.000841, 4.536924, 7.034182], [2.05859, 6.343831, 5.726555]]}}, {"cell": "Σ5(210) tilt boundary with one Tc", "site": "in place of one Ag, 0.0 Å from site 6, 12 neighbours at 2.78–2.97 Å and the next at 4.07, +2.6 µB", "energy_from_the_grain_eV": -0.051, "dft_version": "0.2.0", "k_mesh": [4, 4, 2], "energy_eV": -666944.6625486247, "stress_GPa": [[1.3231, 0.0099, -0.0445], [0.0099, 1.2845, 0.0333], [-0.0445, 0.0333, -0.0404]], "total_site_moment_bohr_magnetons": 2.63, "start_made_by": "relaxation in the learned potential PET-OMat", "start_angstrom": {"symbols": ["Ag", "Ag", "Ag", "Ag", "Ag", "Ag", "Ag", "Ag", "Ag", "Ag", "Ag", "Ag", "Ag", "Ag", "Ag", "Ag", "Ag", "Ag", "Ag", "Ag", "Ag", "Ag", "Ag", "Ag", "Ag", "Ag", "Ag", "Ag", "Ag", "Ag", "Ag", "Ag", "Ag", "Ag", "Ag", "Ag", "Ag", "Ag", "Ag", "Ag", "Ag", "Ag", "Ag", "Ag", "Ag", "Ag", "Ag", "Ag", "Ag", "Ag", "Ag", "Ag", "Ag", "Ag", "Ag", "Ag", "Ag", "Ag", "Ag", "Ag", "Ag", "Ag", "Ag", "Ag", "Ag", "Ag", "Ag", "Ag", "Ag", "Ag", "Ag", "Ag", "Ag", "Tc", "Ag", "Ag", "Ag", "Ag", "Ag", "Ag", "Ag", "Ag", "Ag", "Ag", "Ag", "Ag", "Ag", "Ag"], "cell": [[8.2096, 0.0, 0.0], [0.0, 9.178612, 0.0], [-2.086607, -0.99435, 21.018016]], "positions": [[4.085789, 8.244136, 16.642612], [6.141517, 0.888414, 17.249397], [4.086296, 2.664579, 18.276906], [4.085321, -0.044872, 19.25326], [6.135867, 1.77069, 20.104274], [6.15201, -0.989813, 21.051613], [2.065857, 1.831983, 0.96337], [4.114752, 3.664249, 1.814774], [4.098903, 0.940509, 2.77257], [2.063726, 2.753033, 3.808571], [2.065482, -0.023198, 4.413894], [4.095346, 1.883642, 15.32897], [6.153263, 3.705985, 14.017714], [2.047701, 0.943423, 13.398978], [4.102234, 2.719655, 12.380252], [4.10371, 0.024522, 11.406785], [2.052508, 1.835719, 10.522578], [4.10364, 3.644739, 9.642141], [4.1074, 0.949945, 8.672542], [6.15895, 2.728816, 7.655768], [2.05388, -0.027596, 7.042594], [4.115879, 1.769269, 5.723743], [6.138908, 3.655872, 16.640008], [-0.017796, 5.478631, 17.261969], [6.138677, 7.25835, 18.277306], [6.136385, 4.546475, 19.248495], [-0.01947, 6.363101, 20.114372], [-0.01995, 3.594996, 21.037397], [4.100457, 6.455219, 0.958978], [6.171991, 8.254232, 1.802314], [6.170439, 5.557015, 2.778048], [4.090849, 7.345896, 3.759644], [4.117408, 4.579763, 4.413818], [6.147736, 6.476208, 15.326122], [-0.00336, 8.296846, 14.012808], [4.102395, 5.533089, 13.40295], [6.153681, 7.310023, 12.378799], [6.155318, 4.613701, 11.408732], [4.105359, 6.423297, 10.525869], [6.157492, 8.234847, 9.642015], [6.157867, 5.539483, 8.672654], [0.002145, 7.317916, 7.651618], [4.107845, 4.55686, 7.034634], [6.164023, 6.377486, 5.702816], [-0.017388, 8.241373, 16.636117], [2.03268, 0.889489, 17.247881], [-0.01835, 2.668133, 18.278376], [-0.019581, -0.039322, 19.241784], [2.034096, 1.769772, 20.102998], [2.016994, -0.989573, 21.053281], [6.170375, 1.848452, 0.959817], [0.016926, 3.664954, 1.815265], [0.031067, 0.941173, 2.772652], [6.168796, 2.737716, 3.789248], [6.169029, -0.024603, 4.407931], [-0.010824, 1.889783, 15.323871], [2.05155, 3.707459, 14.016829], [6.154491, 0.943353, 13.396875], [-0.001486, 2.721666, 12.378601], [-0.000682, 0.026035, 11.403893], [6.156153, 1.835403, 10.526266], [0.001597, 3.645519, 9.643054], [-0.000971, 0.9512, 8.670531], [2.054192, 2.728869, 7.639841], [6.157804, -0.035822, 7.031751], [0.00369, 1.769885, 5.723108], [2.033399, 3.656039, 16.639511], [4.086379, 5.480539, 17.249691], [2.033955, 7.258802, 18.278956], [2.034201, 4.546088, 19.247375], [4.085377, 6.358973, 20.100115], [4.083986, 3.613446, 21.046858], [0.032122, 6.454593, 0.95866], [2.06571, 8.262244, 1.805622], [2.065807, 5.571946, 2.769659], [0.037709, 7.345888, 3.759939], [0.012311, 4.579852, 4.413612], [2.040469, 6.47415, 15.326278], [4.10235, 8.298917, 14.019019], [-0.004968, 5.531838, 13.401697], [2.051697, 7.307629, 12.382298], [2.052163, 4.614484, 11.406405], [-0.000789, 6.423642, 10.527828], [2.052221, 8.231718, 9.649281], [2.052774, 5.538028, 8.669873], [4.105774, 7.317935, 7.65189], [-0.002022, 4.556309, 7.034199], [2.059015, 6.36017, 5.73645]]}, "relaxed_by_dft_angstrom": {"symbols": ["Ag", "Ag", "Ag", "Ag", "Ag", "Ag", "Ag", "Ag", "Ag", "Ag", "Ag", "Ag", "Ag", "Ag", "Ag", "Ag", "Ag", "Ag", "Ag", "Ag", "Ag", "Ag", "Ag", "Ag", "Ag", "Ag", "Ag", "Ag", "Ag", "Ag", "Ag", "Ag", "Ag", "Ag", "Ag", "Ag", "Ag", "Ag", "Ag", "Ag", "Ag", "Ag", "Ag", "Ag", "Ag", "Ag", "Ag", "Ag", "Ag", "Ag", "Ag", "Ag", "Ag", "Ag", "Ag", "Ag", "Ag", "Ag", "Ag", "Ag", "Ag", "Ag", "Ag", "Ag", "Ag", "Ag", "Ag", "Ag", "Ag", "Ag", "Ag", "Ag", "Ag", "Tc", "Ag", "Ag", "Ag", "Ag", "Ag", "Ag", "Ag", "Ag", "Ag", "Ag", "Ag", "Ag", "Ag", "Ag"], "cell": [[8.2096, 0.0, 0.0], [0.0, 9.178612, 0.0], [-2.086607, -0.99435, 21.018016]], "positions": [[4.087911, 8.233185, 16.633511], [6.142096, 0.879818, 17.224938], [4.08593, 2.659079, 18.265659], [4.085621, -0.042993, 19.240664], [6.136259, 1.771168, 20.092273], [6.146644, -0.981132, 21.039438], [2.06709, 1.849248, 0.953435], [4.121643, 3.66372, 1.813286], [4.105263, 0.955926, 2.785587], [2.065316, 2.75995, 3.822955], [2.063661, -0.00686, 4.44683], [4.094299, 1.874351, 15.320797], [6.155945, 3.700702, 14.019426], [2.049113, 0.938146, 13.406247], [4.102113, 2.71999, 12.38173], [4.103378, 0.025859, 11.408633], [2.051634, 1.835153, 10.52465], [4.102067, 3.644978, 9.647147], [4.108819, 0.952632, 8.677914], [6.15808, 2.735257, 7.65151], [2.053405, -0.028017, 7.060849], [4.117828, 1.78592, 5.734881], [6.139042, 3.644735, 16.633671], [-0.017221, 5.468967, 17.230638], [6.138678, 7.254939, 18.268097], [6.137427, 4.548049, 19.241032], [-0.018924, 6.367517, 20.096219], [-0.020325, 3.604102, 21.030732], [4.107933, 6.444383, 0.955463], [6.170524, 8.256628, 1.805415], [6.170255, 5.562532, 2.781597], [4.096869, 7.348808, 3.789633], [4.120804, 4.585958, 4.420066], [6.14666, 6.462713, 15.32173], [-0.002163, 8.293427, 14.012113], [4.10239, 5.525415, 13.412867], [6.153745, 7.307102, 12.382179], [6.155152, 4.61328, 11.4073], [4.105788, 6.422853, 10.531182], [6.156716, 8.234007, 9.649069], [6.157594, 5.538273, 8.675642], [-0.001157, 7.323654, 7.650299], [4.107573, 4.559218, 7.03639], [6.163862, 6.381482, 5.720552], [-0.018694, 8.232519, 16.626574], [2.033065, 0.879101, 17.221223], [-0.017305, 2.665436, 18.266859], [-0.018354, -0.036426, 19.229383], [2.034326, 1.771172, 20.089771], [2.02308, -0.980629, 21.039787], [6.170449, 1.846744, 0.957382], [0.010015, 3.664098, 1.81441], [0.025874, 0.956923, 2.783528], [6.16885, 2.750098, 3.811288], [6.171503, -0.020228, 4.415234], [-0.011073, 1.877417, 15.316783], [2.048558, 3.703538, 14.015796], [6.153843, 0.93665, 13.40447], [-0.001995, 2.720724, 12.377989], [-0.002228, 0.026354, 11.404324], [6.156487, 1.836005, 10.527597], [0.00252, 3.645431, 9.646334], [-0.003373, 0.952848, 8.676208], [2.053822, 2.73522, 7.636187], [6.157211, -0.028945, 7.034851], [0.000812, 1.78572, 5.73489], [2.034765, 3.645455, 16.630392], [4.088018, 5.468651, 17.234957], [2.034428, 7.255326, 18.266037], [2.034101, 4.54758, 19.239799], [4.08442, 6.361842, 20.095319], [4.084562, 3.607843, 21.035823], [0.023471, 6.444359, 0.954245], [2.065505, 8.2649, 1.823392], [2.064437, 5.550098, 2.776823], [0.032367, 7.347501, 3.787971], [0.008965, 4.584734, 4.421282], [2.042222, 6.460312, 15.321197], [4.101758, 8.293569, 14.018718], [-0.004725, 5.526156, 13.410247], [2.051251, 7.305056, 12.384361], [2.051054, 4.616955, 11.403604], [-0.003004, 6.42404, 10.529632], [2.052942, 8.229883, 9.660535], [2.052809, 5.542584, 8.671593], [4.108347, 7.32289, 7.651692], [-0.001, 4.560139, 7.036813], [2.058804, 6.36751, 5.740311]]}}, {"cell": "Σ5(210) tilt boundary with one Tc", "site": "in place of one Ag, 0.0 Å from site 4, 12 neighbours at 2.81–3.01 Å and the next at 3.96, +2.7 µB", "energy_from_the_grain_eV": -0.007, "dft_version": "0.2.0", "k_mesh": [4, 4, 2], "energy_eV": -666944.6181186852, "stress_GPa": [[1.315, 0.0083, -0.0479], [0.0083, 1.2469, -0.0061], [-0.0479, -0.0061, -0.0471]], "total_site_moment_bohr_magnetons": 2.88, "start_made_by": "relaxation in the learned potential PET-OMat", "start_angstrom": {"symbols": ["Ag", "Ag", "Ag", "Ag", "Ag", "Ag", "Ag", "Ag", "Tc", "Ag", "Ag", "Ag", "Ag", "Ag", "Ag", "Ag", "Ag", "Ag", "Ag", "Ag", "Ag", "Ag", "Ag", "Ag", "Ag", "Ag", "Ag", "Ag", "Ag", "Ag", "Ag", "Ag", "Ag", "Ag", "Ag", "Ag", "Ag", "Ag", "Ag", "Ag", "Ag", "Ag", "Ag", "Ag", "Ag", "Ag", "Ag", "Ag", "Ag", "Ag", "Ag", "Ag", "Ag", "Ag", "Ag", "Ag", "Ag", "Ag", "Ag", "Ag", "Ag", "Ag", "Ag", "Ag", "Ag", "Ag", "Ag", "Ag", "Ag", "Ag", "Ag", "Ag", "Ag", "Ag", "Ag", "Ag", "Ag", "Ag", "Ag", "Ag", "Ag", "Ag", "Ag", "Ag", "Ag", "Ag", "Ag", "Ag"], "cell": [[8.2096, 0.0, 0.0], [0.0, 9.178612, 0.0], [-2.086607, -0.99435, 21.018016]], "positions": [[4.083364, 8.248976, 16.641143], [6.13943, 0.896748, 17.242283], [4.08672, 2.674235, 18.275139], [4.085981, -0.032067, 19.2471], [6.137009, 1.773884, 20.106372], [6.136435, -0.979211, 21.0421], [2.075102, 1.843988, 0.971099], [4.11835, 3.643253, 1.826585], [4.117067, 0.944357, 2.767124], [2.096064, 2.735424, 3.776079], [2.077305, -0.001381, 4.410812], [4.093861, 1.890027, 15.321813], [6.153842, 3.705292, 14.012795], [2.048571, 0.940236, 13.398452], [4.103642, 2.716336, 12.374848], [4.104129, 0.021332, 11.406823], [2.050582, 1.830816, 10.523868], [4.105074, 3.6406, 9.641046], [4.105507, 0.947564, 8.669034], [6.147463, 2.723751, 7.649166], [2.049207, -0.04087, 7.034116], [4.112063, 1.727795, 5.666995], [6.138821, 3.663523, 16.636313], [-0.017073, 5.487109, 17.250598], [6.139019, 7.265095, 18.278792], [6.137991, 4.553905, 19.248591], [-0.0194, 6.364873, 20.105854], [-0.017993, 3.609158, 21.042854], [4.118599, 6.428425, 0.958023], [6.155816, 8.263724, 1.822634], [6.176742, 5.555536, 2.781885], [4.116809, 7.36599, 3.787283], [4.116296, 4.603542, 4.41632], [6.146674, 6.479795, 15.325825], [-0.001585, 8.294093, 14.01629], [4.102385, 5.530756, 13.398323], [6.155788, 7.307915, 12.378015], [6.154751, 4.612779, 11.404424], [4.105252, 6.420897, 10.523129], [6.15905, 8.231956, 9.642089], [6.161955, 5.537477, 8.669865], [0.002148, 7.310811, 7.628473], [4.105414, 4.554948, 7.038445], [6.153747, 6.350281, 5.728906], [-0.015015, 8.249814, 16.639986], [2.034788, 0.898758, 17.25137], [-0.018838, 2.674295, 18.276249], [-0.019964, -0.032279, 19.247471], [2.033008, 1.778384, 20.099237], [2.032265, -0.971576, 21.060588], [6.161044, 1.842924, 0.972352], [0.012689, 3.665442, 1.80786], [0.013187, 0.962142, 2.785858], [6.135445, 2.735309, 3.776583], [6.156825, -0.000956, 4.411926], [-0.008912, 1.889808, 15.322089], [2.051837, 3.704175, 14.012283], [6.154225, 0.939927, 13.399255], [-0.00221, 2.717711, 12.377321], [-0.000693, 0.021788, 11.403652], [6.158539, 1.83063, 10.523639], [0.000677, 3.642814, 9.646216], [0.001276, 0.951641, 8.665491], [2.066219, 2.723439, 7.649282], [6.162615, -0.04119, 7.035544], [0.007128, 1.787225, 5.722461], [2.033397, 3.662896, 16.635328], [4.085822, 5.487057, 17.251975], [2.033562, 7.26666, 18.286732], [2.03254, 4.554502, 19.245503], [4.085, 6.364535, 20.105961], [4.081567, 3.608732, 21.041506], [0.013186, 6.448254, 0.964359], [2.079796, 8.263622, 1.82073], [2.057961, 5.55671, 2.782021], [0.011064, 7.331132, 3.833406], [0.011841, 4.54624, 4.41563], [2.04194, 6.476035, 15.323463], [4.101215, 8.294071, 14.017879], [-0.004164, 5.529395, 13.396794], [2.050198, 7.307086, 12.376091], [2.05337, 4.612698, 11.404634], [-0.000221, 6.422584, 10.520015], [2.051026, 8.231833, 9.641161], [2.04923, 5.538008, 8.670215], [4.106024, 7.317681, 7.656952], [0.001214, 4.538432, 7.036664], [2.068552, 6.349228, 5.728389]]}, "relaxed_by_dft_angstrom": {"symbols": ["Ag", "Ag", "Ag", "Ag", "Ag", "Ag", "Ag", "Ag", "Tc", "Ag", "Ag", "Ag", "Ag", "Ag", "Ag", "Ag", "Ag", "Ag", "Ag", "Ag", "Ag", "Ag", "Ag", "Ag", "Ag", "Ag", "Ag", "Ag", "Ag", "Ag", "Ag", "Ag", "Ag", "Ag", "Ag", "Ag", "Ag", "Ag", "Ag", "Ag", "Ag", "Ag", "Ag", "Ag", "Ag", "Ag", "Ag", "Ag", "Ag", "Ag", "Ag", "Ag", "Ag", "Ag", "Ag", "Ag", "Ag", "Ag", "Ag", "Ag", "Ag", "Ag", "Ag", "Ag", "Ag", "Ag", "Ag", "Ag", "Ag", "Ag", "Ag", "Ag", "Ag", "Ag", "Ag", "Ag", "Ag", "Ag", "Ag", "Ag", "Ag", "Ag", "Ag", "Ag", "Ag", "Ag", "Ag", "Ag"], "cell": [[8.2096, 0.0, 0.0], [0.0, 9.178612, 0.0], [-2.086607, -0.99435, 21.018016]], "positions": [[4.084014, 8.238543, 16.63492], [6.140567, 0.88322, 17.225197], [4.086906, 2.669157, 18.263059], [4.087046, -0.031964, 19.240705], [6.13758, 1.780319, 20.092423], [6.136357, -0.974135, 21.035721], [2.070685, 1.8566, 0.960106], [4.118894, 3.661425, 1.812554], [4.116482, 0.960072, 2.802241], [2.071417, 2.742618, 3.807891], [2.048168, -0.0219, 4.432687], [4.094375, 1.877143, 15.318247], [6.157019, 3.700128, 14.015038], [2.049555, 0.930713, 13.411305], [4.103036, 2.715857, 12.38016], [4.102337, 0.022128, 11.412391], [2.052088, 1.832277, 10.531202], [4.104351, 3.642561, 9.645177], [4.105321, 0.950833, 8.678628], [6.152496, 2.733592, 7.652363], [2.051934, -0.029224, 7.045424], [4.11181, 1.746731, 5.706799], [6.139702, 3.650858, 16.63063], [-0.015984, 5.475256, 17.228485], [6.139621, 7.258311, 18.268459], [6.138242, 4.556365, 19.239101], [-0.019479, 6.368938, 20.094834], [-0.018726, 3.615055, 21.032816], [4.117842, 6.443228, 0.954496], [6.159933, 8.266524, 1.816995], [6.170019, 5.555941, 2.780536], [4.116096, 7.354894, 3.816592], [4.116514, 4.578315, 4.418583], [6.147512, 6.4644, 15.322896], [-0.003468, 8.286828, 14.01758], [4.101551, 5.520513, 13.408945], [6.154162, 7.303756, 12.379137], [6.154385, 4.61241, 11.401785], [4.103959, 6.420807, 10.524945], [6.155908, 8.232779, 9.651532], [6.159552, 5.544257, 8.669002], [0.001799, 7.323622, 7.630249], [4.106195, 4.558689, 7.035923], [6.158134, 6.361254, 5.730846], [-0.013713, 8.239423, 16.633133], [2.035115, 0.887688, 17.232531], [-0.018452, 2.669974, 18.264269], [-0.021051, -0.032094, 19.240553], [2.032937, 1.783269, 20.085056], [2.032041, -0.966214, 21.043514], [6.165341, 1.857721, 0.960345], [0.012734, 3.670393, 1.808646], [0.012284, 0.96625, 2.780431], [6.162214, 2.743374, 3.810051], [6.184602, -0.019706, 4.432699], [-0.010296, 1.875769, 15.317581], [2.047503, 3.696772, 14.014618], [6.153477, 0.932125, 13.406924], [-0.002397, 2.712865, 12.379523], [-0.000562, 0.01972, 11.407502], [6.155881, 1.832242, 10.530599], [0.000746, 3.64521, 9.649702], [0.001126, 0.951914, 8.678178], [2.059938, 2.73449, 7.650663], [6.160471, -0.029723, 7.045549], [0.007508, 1.794086, 5.734178], [2.035137, 3.650987, 16.629619], [4.08726, 5.475629, 17.228347], [2.034002, 7.260854, 18.27208], [2.033691, 4.55883, 19.237443], [4.085131, 6.369168, 20.095131], [4.083369, 3.615397, 21.030264], [0.013103, 6.448893, 0.957388], [2.074326, 8.266261, 1.81618], [2.063954, 5.55683, 2.78142], [0.011127, 7.32825, 3.818641], [0.012676, 4.567322, 4.421281], [2.040175, 6.459301, 15.320447], [4.103307, 8.285431, 14.019782], [-0.003374, 5.522336, 13.398468], [2.051049, 7.303229, 12.379386], [2.052319, 4.612064, 11.404074], [-0.000686, 6.423952, 10.519115], [2.054063, 8.231274, 9.650224], [2.051906, 5.542184, 8.67067], [4.106222, 7.326155, 7.645522], [0.00085, 4.550902, 7.036908], [2.065263, 6.360798, 5.732608]]}}, {"cell": "Σ5(210) tilt boundary with one Tc", "site": "in place of one Ag, 0.0 Å from site 2, 11 neighbours at 2.82–2.98 Å and the next at 3.84, +2.8 µB", "energy_from_the_grain_eV": 0.03, "dft_version": "0.2.0", "k_mesh": [4, 4, 2], "energy_eV": -666944.5815010945, "stress_GPa": [[1.313, 0.0081, -0.0435], [0.0081, 1.2534, -0.0228], [-0.0435, -0.0228, -0.0397]], "total_site_moment_bohr_magnetons": 2.9, "start_made_by": "relaxation in the learned potential PET-OMat", "start_angstrom": {"symbols": ["Ag", "Ag", "Ag", "Ag", "Ag", "Ag", "Ag", "Ag", "Ag", "Ag", "Ag", "Ag", "Ag", "Ag", "Ag", "Ag", "Ag", "Ag", "Ag", "Ag", "Ag", "Ag", "Ag", "Ag", "Ag", "Ag", "Ag", "Ag", "Ag", "Ag", "Ag", "Ag", "Ag", "Ag", "Ag", "Ag", "Ag", "Ag", "Ag", "Ag", "Ag", "Ag", "Ag", "Ag", "Ag", "Ag", "Ag", "Ag", "Ag", "Ag", "Ag", "Ag", "Ag", "Ag", "Ag", "Ag", "Ag", "Tc", "Ag", "Ag", "Ag", "Ag", "Ag", "Ag", "Ag", "Ag", "Ag", "Ag", "Ag", "Ag", "Ag", "Ag", "Ag", "Ag", "Ag", "Ag", "Ag", "Ag", "Ag", "Ag", "Ag", "Ag", "Ag", "Ag", "Ag", "Ag", "Ag", "Ag"], "cell": [[8.2096, 0.0, 0.0], [0.0, 9.178612, 0.0], [-2.086607, -0.99435, 21.018016]], "positions": [[4.079112, 8.234165, 16.636528], [6.141794, 0.879636, 17.219096], [4.089739, 2.661826, 18.259561], [4.087309, -0.037318, 19.2389], [6.138832, 1.772557, 20.088633], [6.138258, -0.980142, 21.037014], [2.066597, 1.851352, 0.953827], [4.119356, 3.662309, 1.81114], [4.11672, 0.957065, 2.785634], [2.063998, 2.734685, 3.812324], [2.064385, -0.029452, 4.424937], [4.169841, 1.845252, 15.266761], [6.153845, 3.668538, 14.006345], [2.04917, 0.939132, 13.418042], [4.09394, 2.7219, 12.379652], [4.100712, 0.034405, 11.410751], [2.050279, 1.848235, 10.526753], [4.101164, 3.659824, 9.651956], [4.101952, 0.958791, 8.677584], [6.157284, 2.734863, 7.676344], [2.052, -0.034643, 7.048145], [4.113654, 1.763736, 5.736788], [6.141145, 3.658715, 16.629118], [-0.010889, 5.474087, 17.240285], [6.140288, 7.256713, 18.270875], [6.139283, 4.548292, 19.23477], [-0.01788, 6.365418, 20.095861], [-0.017646, 3.608238, 21.029353], [4.119297, 6.438561, 0.951354], [6.172215, 8.250465, 1.812456], [6.170666, 5.543312, 2.779962], [4.117024, 7.323729, 3.80743], [4.116585, 4.561791, 4.42165], [6.148143, 6.470256, 15.330332], [-0.05281, 8.330309, 14.021923], [4.10943, 5.540077, 13.419016], [6.154279, 7.324357, 12.375383], [6.154831, 4.633076, 11.417143], [4.097253, 6.433848, 10.538617], [6.155202, 8.242644, 9.647337], [6.156184, 5.546139, 8.689561], [-0.003606, 7.324295, 7.664734], [4.106339, 4.558249, 7.044445], [6.162811, 6.349734, 5.737462], [-0.007503, 8.233417, 16.636658], [2.036191, 0.891188, 17.213765], [-0.0183, 2.661963, 18.26116], [-0.017824, -0.037695, 19.238832], [2.0347, 1.772452, 20.09011], [2.033714, -0.978092, 21.040299], [6.172615, 1.849875, 0.955773], [0.014451, 3.663292, 1.809572], [0.014608, 0.957351, 2.783744], [6.16922, 2.734956, 3.811867], [6.170848, -0.029673, 4.419566], [-0.082987, 1.843705, 15.268645], [2.048645, 3.713244, 14.013885], [6.15285, 0.945568, 13.279505], [0.004656, 2.720707, 12.381123], [-0.001773, 0.034647, 11.411471], [6.155164, 1.846771, 10.540278], [0.000456, 3.659415, 9.652627], [0.000962, 0.958554, 8.677617], [2.052021, 2.734316, 7.65396], [6.156061, -0.028979, 7.042979], [0.003016, 1.764065, 5.736629], [2.035346, 3.633467, 16.629174], [4.083761, 5.47426, 17.238323], [2.036202, 7.259631, 18.275128], [2.034462, 4.55039, 19.232957], [4.086433, 6.364396, 20.094794], [4.084574, 3.607252, 21.028834], [0.015114, 6.437053, 0.948314], [2.065921, 8.252049, 1.814867], [2.065844, 5.544553, 2.781363], [0.011721, 7.322773, 3.805549], [0.013727, 4.561435, 4.420785], [2.041881, 6.48891, 15.315659], [4.151613, 8.329537, 14.022622], [-0.01395, 5.54052, 13.417938], [2.049549, 7.319469, 12.413867], [2.049657, 4.628862, 11.41539], [0.003332, 6.434657, 10.539048], [2.050425, 8.243949, 9.659725], [2.051414, 5.550324, 8.678749], [4.108262, 7.323862, 7.665404], [-0.004485, 4.558268, 7.044071], [2.057538, 6.355609, 5.74144]]}, "relaxed_by_dft_angstrom": {"symbols": ["Ag", "Ag", "Ag", "Ag", "Ag", "Ag", "Ag", "Ag", "Ag", "Ag", "Ag", "Ag", "Ag", "Ag", "Ag", "Ag", "Ag", "Ag", "Ag", "Ag", "Ag", "Ag", "Ag", "Ag", "Ag", "Ag", "Ag", "Ag", "Ag", "Ag", "Ag", "Ag", "Ag", "Ag", "Ag", "Ag", "Ag", "Ag", "Ag", "Ag", "Ag", "Ag", "Ag", "Ag", "Ag", "Ag", "Ag", "Ag", "Ag", "Ag", "Ag", "Ag", "Ag", "Ag", "Ag", "Ag", "Ag", "Tc", "Ag", "Ag", "Ag", "Ag", "Ag", "Ag", "Ag", "Ag", "Ag", "Ag", "Ag", "Ag", "Ag", "Ag", "Ag", "Ag", "Ag", "Ag", "Ag", "Ag", "Ag", "Ag", "Ag", "Ag", "Ag", "Ag", "Ag", "Ag", "Ag", "Ag"], "cell": [[8.2096, 0.0, 0.0], [0.0, 9.178612, 0.0], [-2.086607, -0.99435, 21.018016]], "positions": [[4.085524, 8.23492, 16.635423], [6.141058, 0.876066, 17.214399], [4.089548, 2.657835, 18.266017], [4.08791, -0.042853, 19.243644], [6.13862, 1.769586, 20.091934], [6.138424, -0.981208, 21.037395], [2.066184, 1.849885, 0.96287], [4.118896, 3.664224, 1.810749], [4.117246, 0.962895, 2.790313], [2.064763, 2.746906, 3.821419], [2.064667, -0.020863, 4.425147], [4.128082, 1.855574, 15.30041], [6.15185, 3.70109, 14.016385], [2.048743, 0.938394, 13.404776], [4.102809, 2.723346, 12.378663], [4.106213, 0.031039, 11.412237], [2.049531, 1.843644, 10.526608], [4.103573, 3.654973, 9.646097], [4.103618, 0.95801, 8.674545], [6.157227, 2.742176, 7.653452], [2.051767, -0.02045, 7.04061], [4.1137, 1.785981, 5.732853], [6.141563, 3.649351, 16.63296], [-0.014502, 5.467896, 17.237917], [6.140457, 7.253741, 18.269996], [6.139532, 4.545961, 19.239702], [-0.017299, 6.361773, 20.096315], [-0.01911, 3.607345, 21.034748], [4.11918, 6.43925, 0.956986], [6.172348, 8.253917, 1.813392], [6.170572, 5.5509, 2.781258], [4.117719, 7.335572, 3.817101], [4.118612, 4.569563, 4.420205], [6.14746, 6.467704, 15.326023], [-0.000598, 8.292981, 14.025719], [4.099274, 5.527039, 13.407919], [6.154564, 7.313937, 12.384001], [6.153679, 4.624231, 11.404883], [4.103314, 6.433196, 10.523119], [6.156113, 8.239448, 9.643598], [6.156693, 5.549101, 8.673381], [-0.001991, 7.332615, 7.637906], [4.105628, 4.567167, 7.036179], [6.163398, 6.366237, 5.726931], [-0.012839, 8.235496, 16.636784], [2.036611, 0.882322, 17.231835], [-0.018375, 2.656818, 18.267263], [-0.018162, -0.043009, 19.24556], [2.034718, 1.768152, 20.096697], [2.033662, -0.981537, 21.04181], [6.172882, 1.848886, 0.961043], [0.014734, 3.664763, 1.809813], [0.014012, 0.962314, 2.787493], [6.169428, 2.746161, 3.816308], [6.170058, -0.019665, 4.421801], [-0.045358, 1.856713, 15.300163], [2.048298, 3.699576, 14.015275], [6.151732, 0.927735, 13.373703], [-0.00713, 2.722477, 12.379693], [-0.008372, 0.030549, 11.411815], [6.154803, 1.83675, 10.534705], [-0.001833, 3.65569, 9.646679], [0.000225, 0.959247, 8.673138], [2.053623, 2.743962, 7.647923], [6.157284, -0.019719, 7.037439], [0.004822, 1.784851, 5.731212], [2.035675, 3.636421, 16.633289], [4.088107, 5.467637, 17.236921], [2.035745, 7.252563, 18.271923], [2.034567, 4.545221, 19.242507], [4.085997, 6.362124, 20.095698], [4.08622, 3.607225, 21.033536], [0.015259, 6.438957, 0.953913], [2.065879, 8.253987, 1.815586], [2.065432, 5.551466, 2.785275], [0.011752, 7.334725, 3.816858], [0.01192, 4.569961, 4.41977], [2.041301, 6.453646, 15.324133], [4.099087, 8.291314, 14.024643], [-0.003346, 5.527402, 13.406812], [2.048854, 7.309124, 12.377729], [2.049116, 4.620832, 11.402788], [-0.002264, 6.432895, 10.522631], [2.050819, 8.243953, 9.648827], [2.05144, 5.554371, 8.669722], [4.107324, 7.333638, 7.637387], [-0.001752, 4.565183, 7.035221], [2.059706, 6.370024, 5.730342]]}}, {"cell": "Σ5(210) tilt boundary with one Tc", "site": "interstitial, 11 neighbours at 2.64–3.23 Å and the next at 4.15, +2.4 µB", "energy_from_the_grain_eV": 0.426, "dft_version": "0.2.0", "k_mesh": [4, 4, 2], "energy_eV": -674548.0726887044, "stress_GPa": [[0.2173, 0.0133, -0.0383], [0.0133, 0.0468, 0.0085], [-0.0383, 0.0085, -1.2029]], "total_site_moment_bohr_magnetons": 2.64, "start_made_by": "relaxation in the learned potential PET-OMat", "start_angstrom": {"symbols": ["Ag", "Ag", "Ag", "Ag", "Ag", "Ag", "Ag", "Ag", "Ag", "Ag", "Ag", "Ag", "Ag", "Ag", "Ag", "Ag", "Ag", "Ag", "Ag", "Ag", "Ag", "Ag", "Ag", "Ag", "Ag", "Ag", "Ag", "Ag", "Ag", "Ag", "Ag", "Ag", "Ag", "Ag", "Ag", "Ag", "Ag", "Ag", "Ag", "Ag", "Ag", "Ag", "Ag", "Ag", "Ag", "Ag", "Ag", "Ag", "Ag", "Ag", "Ag", "Ag", "Ag", "Ag", "Ag", "Ag", "Ag", "Ag", "Ag", "Ag", "Ag", "Ag", "Ag", "Ag", "Ag", "Ag", "Ag", "Ag", "Ag", "Ag", "Ag", "Ag", "Ag", "Ag", "Ag", "Ag", "Ag", "Ag", "Ag", "Ag", "Ag", "Ag", "Ag", "Ag", "Ag", "Ag", "Ag", "Ag", "Tc"], "cell": [[8.2096, 0.0, 0.0], [0.0, 9.178612, 0.0], [-2.086607, -0.99435, 21.018016]], "positions": [[4.271164, 8.211486, 16.661697], [6.143884, 0.953976, 17.344028], [4.110728, 2.715445, 18.346535], [4.114775, -0.032894, 19.290404], [6.142521, 1.795751, 20.159932], [6.143704, -0.963109, 21.08221], [2.070324, 1.879627, 0.993765], [4.121802, 3.702825, 1.870668], [4.116958, 0.989077, 2.785894], [2.070118, 2.775889, 3.844969], [2.069376, 0.007138, 4.421741], [4.05165, 1.777892, 15.317849], [6.155156, 3.687938, 14.017845], [2.050646, 0.984259, 13.027775], [4.123431, 2.746934, 12.3078], [4.134518, 0.008001, 11.348141], [2.0514, 1.868518, 10.379209], [4.106928, 3.652263, 9.612198], [4.111693, 0.950768, 8.628241], [6.159906, 2.728654, 7.612141], [2.052802, -0.047845, 7.039145], [4.118636, 1.765892, 5.716827], [6.143122, 3.648292, 16.63512], [-0.012811, 5.455129, 17.284196], [6.14573, 7.219614, 18.391931], [6.143909, 4.552247, 19.273717], [0.024673, 6.374245, 20.117358], [-0.015771, 3.649253, 21.082766], [4.122403, 6.462759, 0.981257], [6.166096, 8.279733, 1.810192], [6.175138, 5.591252, 2.806843], [4.119059, 7.367321, 3.826895], [4.120155, 4.613194, 4.439105], [6.148268, 6.345088, 15.327771], [-0.215419, 8.244093, 13.975195], [4.096, 5.488023, 13.366574], [6.151418, 7.233985, 12.242363], [6.156402, 4.583844, 11.379452], [4.06439, 6.407681, 10.505516], [6.156215, 8.218365, 9.590303], [6.159501, 5.537714, 8.670408], [0.003081, 7.318162, 7.649122], [4.115375, 4.561263, 7.039555], [6.168392, 6.373226, 5.735841], [-0.189594, 8.215103, 16.659356], [2.03946, 0.948191, 17.581555], [-0.032659, 2.71599, 18.344673], [-0.038032, -0.032103, 19.288724], [2.038126, 1.831468, 20.220575], [2.036135, -0.956561, 21.02843], [6.175964, 1.878226, 0.995845], [0.018233, 3.697427, 1.838765], [0.021733, 0.994678, 2.796849], [6.169692, 2.778619, 3.835669], [6.172183, 0.01033, 4.396507], [0.034866, 1.77978, 15.316557], [2.048887, 3.596704, 14.002877], [6.153927, 1.001829, 13.288361], [-0.022251, 2.747086, 12.305191], [-0.033197, 0.007532, 11.348738], [6.156775, 1.832975, 10.453769], [-0.002822, 3.653657, 9.605613], [-0.006277, 0.949327, 8.629229], [2.053052, 2.736947, 7.572018], [6.157243, -0.043306, 7.006012], [0.001869, 1.76418, 5.717514], [2.039726, 3.573962, 16.645365], [4.093084, 5.453949, 17.286745], [2.039378, 7.298256, 18.157952], [2.037981, 4.574758, 19.240382], [4.051898, 6.373473, 20.113807], [4.09042, 3.649877, 21.084022], [0.019086, 6.47267, 0.973458], [2.07909, 8.28208, 1.821359], [2.067932, 5.589265, 2.805471], [0.016099, 7.367184, 3.819052], [0.016632, 4.602788, 4.421002], [2.045968, 6.162508, 15.331973], [4.308884, 8.24798, 13.97786], [0.000875, 5.487522, 13.36642], [2.049649, 7.334369, 12.500142], [2.050149, 4.61718, 11.411377], [0.037288, 6.408666, 10.508355], [2.051775, 8.22705, 9.655248], [2.050414, 5.531498, 8.652124], [4.104467, 7.31721, 7.646113], [-0.009583, 4.562944, 7.026383], [2.057133, 6.369957, 5.735671], [2.043434, -0.308521, 15.293095]]}, "relaxed_by_dft_angstrom": {"symbols": ["Ag", "Ag", "Ag", "Ag", "Ag", "Ag", "Ag", "Ag", "Ag", "Ag", "Ag", "Ag", "Ag", "Ag", "Ag", "Ag", "Ag", "Ag", "Ag", "Ag", "Ag", "Ag", "Ag", "Ag", "Ag", "Ag", "Ag", "Ag", "Ag", "Ag", "Ag", "Ag", "Ag", "Ag", "Ag", "Ag", "Ag", "Ag", "Ag", "Ag", "Ag", "Ag", "Ag", "Ag", "Ag", "Ag", "Ag", "Ag", "Ag", "Ag", "Ag", "Ag", "Ag", "Ag", "Ag", "Ag", "Ag", "Ag", "Ag", "Ag", "Ag", "Ag", "Ag", "Ag", "Ag", "Ag", "Ag", "Ag", "Ag", "Ag", "Ag", "Ag", "Ag", "Ag", "Ag", "Ag", "Ag", "Ag", "Ag", "Ag", "Ag", "Ag", "Ag", "Ag", "Ag", "Ag", "Ag", "Ag", "Tc"], "cell": [[8.2096, 0.0, 0.0], [0.0, 9.178612, 0.0], [-2.086607, -0.99435, 21.018016]], "positions": [[4.315596, 8.210336, 16.666885], [6.144745, 0.971599, 17.353896], [4.109741, 2.713998, 18.348574], [4.120754, -0.035665, 19.294267], [6.141192, 1.7933, 20.170517], [6.143627, -0.962134, 21.09742], [2.070994, 1.882349, 1.004504], [4.122693, 3.703355, 1.872143], [4.116507, 0.994399, 2.791624], [2.070732, 2.788695, 3.859628], [2.069307, 0.016578, 4.426376], [4.083292, 1.795643, 15.314629], [6.153665, 3.69211, 14.016303], [2.051948, 0.977115, 13.016083], [4.121815, 2.7486, 12.298976], [4.140469, 0.005851, 11.344946], [2.050662, 1.861516, 10.371997], [4.0988, 3.651446, 9.603646], [4.110616, 0.95509, 8.61984], [6.159752, 2.739404, 7.598938], [2.053486, -0.045102, 7.036226], [4.120857, 1.781015, 5.715419], [6.145423, 3.653394, 16.635938], [-0.01051, 5.449868, 17.283257], [6.145655, 7.205025, 18.417307], [6.143534, 4.543292, 19.28598], [0.030127, 6.37266, 20.119709], [-0.012973, 3.646777, 21.09093], [4.122174, 6.462244, 0.987403], [6.162003, 8.281029, 1.813229], [6.17548, 5.596669, 2.811196], [4.118807, 7.379266, 3.835162], [4.120655, 4.62334, 4.439372], [6.148789, 6.316414, 15.331119], [-0.265429, 8.240325, 13.975233], [4.094278, 5.482264, 13.367633], [6.152498, 7.216889, 12.216401], [6.155365, 4.572178, 11.36424], [4.060353, 6.406045, 10.500713], [6.156441, 8.218509, 9.580832], [6.158719, 5.539842, 8.664929], [0.003059, 7.325707, 7.637202], [4.114239, 4.570209, 7.032002], [6.169324, 6.392941, 5.733481], [-0.231787, 8.213227, 16.666904], [2.037796, 0.938145, 17.588862], [-0.032824, 2.714769, 18.350978], [-0.044718, -0.034312, 19.293905], [2.037817, 1.824892, 20.222123], [2.035558, -0.957058, 21.027692], [6.174571, 1.880143, 1.004682], [0.017334, 3.700112, 1.844688], [0.021883, 1.002419, 2.805721], [6.169744, 2.789672, 3.848853], [6.172623, 0.017522, 4.400026], [0.00459, 1.794692, 15.315673], [2.048923, 3.576176, 14.002386], [6.153566, 1.020228, 13.273433], [-0.021235, 2.747719, 12.300072], [-0.039288, 0.005867, 11.346173], [6.157401, 1.832673, 10.437496], [0.004241, 3.652368, 9.60045], [-0.005336, 0.953608, 8.619128], [2.053823, 2.744602, 7.55535], [6.157138, -0.035043, 7.001089], [0.002335, 1.781118, 5.714658], [2.039599, 3.553189, 16.647463], [4.090571, 5.448254, 17.283721], [2.039286, 7.29857, 18.143626], [2.037163, 4.569987, 19.242524], [4.04586, 6.371863, 20.115587], [4.086747, 3.648099, 21.090126], [0.01859, 6.475824, 0.978921], [2.082965, 8.283281, 1.82549], [2.067281, 5.594938, 2.810985], [0.016944, 7.379651, 3.826731], [0.016568, 4.613487, 4.426619], [2.044253, 6.086005, 15.333832], [4.358723, 8.243868, 13.975673], [0.003884, 5.481704, 13.365736], [2.048686, 7.336464, 12.514915], [2.050617, 4.615903, 11.409004], [0.040764, 6.406664, 10.501772], [2.051323, 8.228181, 9.660978], [2.051186, 5.535722, 8.646097], [4.104916, 7.325025, 7.633713], [-0.007796, 4.571767, 7.023639], [2.056897, 6.387687, 5.73426], [2.044097, -0.366383, 15.28884]]}}, {"cell": "clean Σ9(221) tilt boundary", "dft_version": "0.2.0", "k_mesh": [4, 4, 2], "energy_eV": -729973.9654584253, "stress_GPa": [[0.9094, 0.0, -0.0], [0.0, -0.1898, 0.0012], [-0.0, 0.0012, -0.1653]], "total_site_moment_bohr_magnetons": 0.0, "start_made_by": "relaxation in the learned potential PET-OMat", "start_angstrom": {"symbols": ["Ag", "Ag", "Ag", "Ag", "Ag", "Ag", "Ag", "Ag", "Ag", "Ag", "Ag", "Ag", "Ag", "Ag", "Ag", "Ag", "Ag", "Ag", "Ag", "Ag", "Ag", "Ag", "Ag", "Ag", "Ag", "Ag", "Ag", "Ag", "Ag", "Ag", "Ag", "Ag", "Ag", "Ag", "Ag", "Ag", "Ag", "Ag", "Ag", "Ag", "Ag", "Ag", "Ag", "Ag", "Ag", "Ag", "Ag", "Ag", "Ag", "Ag", "Ag", "Ag", "Ag", "Ag", "Ag", "Ag", "Ag", "Ag", "Ag", "Ag", "Ag", "Ag", "Ag", "Ag", "Ag", "Ag", "Ag", "Ag", "Ag", "Ag", "Ag", "Ag", "Ag", "Ag", "Ag", "Ag", "Ag", "Ag", "Ag", "Ag", "Ag", "Ag", "Ag", "Ag", "Ag", "Ag", "Ag", "Ag", "Ag", "Ag", "Ag", "Ag", "Ag", "Ag", "Ag", "Ag"], "cell": [[8.707596, 0.0, -0.0], [-0.0, 8.707596, -0.0], [0.0, -0.87076, 22.539511]], "positions": [[0.721107, 5.164327, 16.982692], [2.172373, 0.85327, 18.207372], [0.721107, 3.188183, 18.85959], [2.172373, 5.669962, 19.395938], [0.721107, -0.659623, 20.12996], [2.172373, 1.745143, 20.911504], [0.721107, 4.210205, 21.51801], [2.172373, 6.636723, 22.15543], [0.721107, 1.18628, 0.41057], [2.172373, 3.612797, 1.04799], [0.721107, 6.07786, 1.654497], [2.172373, 8.482626, 2.43604], [0.721107, 2.153041, 3.170062], [2.172373, 4.634819, 3.706411], [0.721107, 6.969732, 4.358628], [2.172373, 2.658675, 5.583309], [2.172373, 7.520952, 16.382705], [0.721107, 1.277627, 15.784224], [2.172373, 3.648886, 15.05628], [0.721107, 6.07953, 14.312937], [2.172373, -0.187838, 13.683051], [0.721107, 2.218915, 13.018023], [2.172373, 4.634779, 12.289835], [0.721107, 7.057175, 11.613167], [2.172373, 0.765828, 10.952833], [0.721107, 3.188224, 10.276165], [2.172373, 5.604088, 9.547977], [0.721107, 8.010841, 8.882949], [2.172373, 1.743473, 8.253064], [0.721107, 4.174116, 7.50972], [2.172373, 6.545376, 6.781776], [0.721107, 0.302051, 6.183296], [3.623639, 5.164327, 16.982692], [5.074905, 0.85327, 18.207372], [3.623639, 3.188183, 18.85959], [5.074905, 5.669962, 19.395938], [3.623639, -0.659623, 20.12996], [5.074905, 1.745143, 20.911504], [3.623639, 4.210205, 21.51801], [5.074905, 6.636723, 22.15543], [3.623639, 1.18628, 0.41057], [5.074905, 3.612797, 1.04799], [3.623639, 6.07786, 1.654497], [5.074905, 8.482626, 2.43604], [3.623639, 2.153041, 3.170062], [5.074905, 4.634819, 3.706411], [3.623639, 6.969732, 4.358628], [5.074905, 2.658675, 5.583309], [5.074905, 7.520952, 16.382705], [3.623639, 1.277627, 15.784224], [5.074905, 3.648886, 15.05628], [3.623639, 6.07953, 14.312937], [5.074905, -0.187838, 13.683051], [3.623639, 2.218915, 13.018023], [5.074905, 4.634779, 12.289835], [3.623639, 7.057175, 11.613167], [5.074905, 0.765828, 10.952833], [3.623639, 3.188224, 10.276165], [5.074905, 5.604088, 9.547977], [3.623639, 8.010841, 8.882949], [5.074905, 1.743473, 8.253064], [3.623639, 4.174116, 7.50972], [5.074905, 6.545376, 6.781776], [3.623639, 0.302051, 6.183296], [6.526171, 5.164327, 16.982692], [7.977437, 0.85327, 18.207372], [6.526171, 3.188183, 18.85959], [7.977437, 5.669962, 19.395938], [6.526171, -0.659623, 20.12996], [7.977437, 1.745143, 20.911504], [6.526171, 4.210205, 21.51801], [7.977437, 6.636723, 22.15543], [6.526171, 1.18628, 0.41057], [7.977437, 3.612797, 1.04799], [6.526171, 6.07786, 1.654497], [7.977437, 8.482626, 2.43604], [6.526171, 2.153041, 3.170062], [7.977437, 4.634819, 3.706411], [6.526171, 6.969732, 4.358628], [7.977437, 2.658675, 5.583309], [7.977437, 7.520952, 16.382705], [6.526171, 1.277627, 15.784224], [7.977437, 3.648886, 15.05628], [6.526171, 6.07953, 14.312937], [7.977437, -0.187838, 13.683051], [6.526171, 2.218915, 13.018023], [7.977437, 4.634779, 12.289835], [6.526171, 7.057175, 11.613167], [7.977437, 0.765828, 10.952833], [6.526171, 3.188224, 10.276165], [7.977437, 5.604088, 9.547977], [6.526171, 8.010841, 8.882949], [7.977437, 1.743473, 8.253064], [6.526171, 4.174116, 7.50972], [7.977437, 6.545376, 6.781776], [6.526171, 0.302051, 6.183296]]}, "relaxed_by_dft_angstrom": {"symbols": ["Ag", "Ag", "Ag", "Ag", "Ag", "Ag", "Ag", "Ag", "Ag", "Ag", "Ag", "Ag", "Ag", "Ag", "Ag", "Ag", "Ag", "Ag", "Ag", "Ag", "Ag", "Ag", "Ag", "Ag", "Ag", "Ag", "Ag", "Ag", "Ag", "Ag", "Ag", "Ag", "Ag", "Ag", "Ag", "Ag", "Ag", "Ag", "Ag", "Ag", "Ag", "Ag", "Ag", "Ag", "Ag", "Ag", "Ag", "Ag", "Ag", "Ag", "Ag", "Ag", "Ag", "Ag", "Ag", "Ag", "Ag", "Ag", "Ag", "Ag", "Ag", "Ag", "Ag", "Ag", "Ag", "Ag", "Ag", "Ag", "Ag", "Ag", "Ag", "Ag", "Ag", "Ag", "Ag", "Ag", "Ag", "Ag", "Ag", "Ag", "Ag", "Ag", "Ag", "Ag", "Ag", "Ag", "Ag", "Ag", "Ag", "Ag", "Ag", "Ag", "Ag", "Ag", "Ag", "Ag"], "cell": [[8.707596, 0.0, 0.0], [0.0, 8.707596, 0.0], [0.0, -0.87076, 22.539511]], "positions": [[0.721107, 5.164327, 16.982692], [2.172373, 0.85327, 18.207372], [0.721107, 3.188183, 18.85959], [2.172373, 5.669962, 19.395938], [0.721107, -0.659623, 20.12996], [2.172373, 1.745143, 20.911504], [0.721107, 4.210205, 21.51801], [2.172373, 6.636723, 22.15543], [0.721107, 1.18628, 0.41057], [2.172373, 3.612797, 1.04799], [0.721107, 6.07786, 1.654497], [2.172373, 8.482626, 2.43604], [0.721107, 2.153041, 3.170062], [2.172373, 4.634819, 3.706411], [0.721107, 6.969732, 4.358628], [2.172373, 2.658675, 5.583309], [2.172373, 7.520952, 16.382705], [0.721107, 1.277627, 15.784224], [2.172373, 3.648886, 15.05628], [0.721107, 6.07953, 14.312937], [2.172373, -0.187838, 13.683051], [0.721107, 2.218915, 13.018023], [2.172373, 4.634779, 12.289835], [0.721107, 7.057175, 11.613167], [2.172373, 0.765828, 10.952833], [0.721107, 3.188224, 10.276165], [2.172373, 5.604088, 9.547977], [0.721107, 8.010841, 8.882949], [2.172373, 1.743473, 8.253064], [0.721107, 4.174116, 7.50972], [2.172373, 6.545376, 6.781776], [0.721107, 0.302051, 6.183296], [3.623639, 5.164327, 16.982692], [5.074905, 0.85327, 18.207372], [3.623639, 3.188183, 18.85959], [5.074905, 5.669962, 19.395938], [3.623639, -0.659623, 20.12996], [5.074905, 1.745143, 20.911504], [3.623639, 4.210205, 21.51801], [5.074905, 6.636723, 22.15543], [3.623639, 1.18628, 0.41057], [5.074905, 3.612797, 1.04799], [3.623639, 6.07786, 1.654497], [5.074905, 8.482626, 2.43604], [3.623639, 2.153041, 3.170062], [5.074905, 4.634819, 3.706411], [3.623639, 6.969732, 4.358628], [5.074905, 2.658675, 5.583309], [5.074905, 7.520952, 16.382705], [3.623639, 1.277627, 15.784224], [5.074905, 3.648886, 15.05628], [3.623639, 6.07953, 14.312937], [5.074905, -0.187838, 13.683051], [3.623639, 2.218915, 13.018023], [5.074905, 4.634779, 12.289835], [3.623639, 7.057175, 11.613167], [5.074905, 0.765828, 10.952833], [3.623639, 3.188224, 10.276165], [5.074905, 5.604088, 9.547977], [3.623639, 8.010841, 8.882949], [5.074905, 1.743473, 8.253064], [3.623639, 4.174116, 7.50972], [5.074905, 6.545376, 6.781776], [3.623639, 0.302051, 6.183296], [6.526171, 5.164327, 16.982692], [7.977437, 0.85327, 18.207372], [6.526171, 3.188183, 18.85959], [7.977437, 5.669962, 19.395938], [6.526171, -0.659623, 20.12996], [7.977437, 1.745143, 20.911504], [6.526171, 4.210205, 21.51801], [7.977437, 6.636723, 22.15543], [6.526171, 1.18628, 0.41057], [7.977437, 3.612797, 1.04799], [6.526171, 6.07786, 1.654497], [7.977437, 8.482626, 2.43604], [6.526171, 2.153041, 3.170062], [7.977437, 4.634819, 3.706411], [6.526171, 6.969732, 4.358628], [7.977437, 2.658675, 5.583309], [7.977437, 7.520952, 16.382705], [6.526171, 1.277627, 15.784224], [7.977437, 3.648886, 15.05628], [6.526171, 6.07953, 14.312937], [7.977437, -0.187838, 13.683051], [6.526171, 2.218915, 13.018023], [7.977437, 4.634779, 12.289835], [6.526171, 7.057175, 11.613167], [7.977437, 0.765828, 10.952833], [6.526171, 3.188224, 10.276165], [7.977437, 5.604088, 9.547977], [6.526171, 8.010841, 8.882949], [7.977437, 1.743473, 8.253064], [6.526171, 4.174116, 7.50972], [7.977437, 6.545376, 6.781776], [6.526171, 0.302051, 6.183296]]}}, {"cell": "Σ9(221) tilt boundary with one Tc", "site": "in place of one Ag, 0.0 Å from site 8, with like sites only 2.90 Å apart, 12 neighbours at 2.84–2.92 Å and the next at 4.02, +2.6 µB", "energy_from_the_grain_eV": 0.011, "dft_version": "0.2.0", "k_mesh": [4, 4, 2], "energy_eV": -727777.3287230958, "stress_GPa": [[0.8811, -0.0, -0.0], [-0.0, -0.1597, -0.0092], [-0.0, -0.0092, -0.0286]], "total_site_moment_bohr_magnetons": 2.76, "start_made_by": "relaxation in the learned potential PET-OMat", "start_angstrom": {"symbols": ["Ag", "Ag", "Ag", "Ag", "Ag", "Tc", "Ag", "Ag", "Ag", "Ag", "Ag", "Ag", "Ag", "Ag", "Ag", "Ag", "Ag", "Ag", "Ag", "Ag", "Ag", "Ag", "Ag", "Ag", "Ag", "Ag", "Ag", "Ag", "Ag", "Ag", "Ag", "Ag", "Ag", "Ag", "Ag", "Ag", "Ag", "Ag", "Ag", "Ag", "Ag", "Ag", "Ag", "Ag", "Ag", "Ag", "Ag", "Ag", "Ag", "Ag", "Ag", "Ag", "Ag", "Ag", "Ag", "Ag", "Ag", "Ag", "Ag", "Ag", "Ag", "Ag", "Ag", "Ag", "Ag", "Ag", "Ag", "Ag", "Ag", "Ag", "Ag", "Ag", "Ag", "Ag", "Ag", "Ag", "Ag", "Ag", "Ag", "Ag", "Ag", "Ag", "Ag", "Ag", "Ag", "Ag", "Ag", "Ag", "Ag", "Ag", "Ag", "Ag", "Ag", "Ag", "Ag", "Ag"], "cell": [[8.707596, 0.0, 0.0], [0.0, 8.707596, 0.0], [0.0, -0.87076, 22.539511]], "positions": [[0.718656, 5.162369, 16.994], [2.173317, 0.874118, 18.228598], [0.742075, 3.197508, 18.897064], [2.173317, 5.710729, 19.396711], [0.734131, -0.619659, 20.1526], [2.173317, 1.750548, 20.925098], [0.736228, 4.199008, 21.525609], [2.173317, 6.638936, 22.162109], [0.732931, 1.207884, 0.396225], [2.173317, 3.611257, 1.046537], [0.720312, 6.083312, 1.65725], [2.173317, 8.489921, 2.428561], [0.720282, 2.151367, 3.174755], [2.173317, 4.637854, 3.706823], [0.721332, 6.980391, 4.352659], [2.173317, 2.660997, 5.584836], [2.173317, 7.52489, 16.402418], [0.726348, 1.270493, 15.786425], [2.173317, 3.649622, 15.063071], [0.721627, 6.076933, 14.323012], [2.173317, -0.192609, 13.691768], [0.721586, 2.217732, 13.023431], [2.173317, 4.634579, 12.296677], [0.721576, 7.05581, 11.619753], [2.173317, 0.76434, 10.959563], [0.721987, 3.188175, 10.281433], [2.173317, 5.605084, 9.552046], [0.722337, 8.010205, 8.886604], [2.173317, 1.743492, 8.256174], [0.722427, 4.173729, 7.514188], [2.173317, 6.544825, 6.778235], [0.72194, 0.303826, 6.187032], [3.627978, 5.162369, 16.994], [5.076312, 0.871134, 18.207288], [3.604559, 3.197508, 18.897064], [5.071936, 5.686574, 19.405715], [3.612503, -0.619659, 20.1526], [5.056173, 1.760518, 20.913722], [3.610406, 4.199008, 21.525609], [5.071921, 6.640482, 22.15294], [3.613703, 1.207884, 0.396225], [5.080806, 3.617926, 1.053431], [3.626322, 6.083312, 1.65725], [5.074817, 8.489185, 2.422702], [3.626352, 2.151367, 3.174755], [5.074337, 4.638193, 3.709047], [3.625302, 6.980391, 4.352659], [5.077819, 2.661273, 5.586035], [5.076649, 7.522395, 16.394598], [3.620286, 1.270493, 15.786425], [5.07434, 3.645143, 15.068694], [3.625007, 6.076933, 14.323012], [5.07707, -0.191601, 13.6879], [3.625048, 2.217732, 13.023431], [5.076313, 4.632957, 12.297433], [3.625058, 7.05581, 11.619753], [5.076386, 0.764979, 10.957347], [3.624647, 3.188175, 10.281433], [5.07513, 5.603967, 9.552145], [3.624297, 8.010205, 8.886604], [5.075776, 1.744053, 8.257277], [3.624207, 4.173729, 7.514188], [5.07362, 6.545525, 6.780262], [3.624694, 0.303826, 6.187032], [6.527115, 5.16464, 16.994569], [7.977918, 0.871134, 18.207288], [6.527115, 3.196265, 18.86885], [7.982294, 5.686574, 19.405715], [6.527115, -0.64215, 20.129358], [7.998057, 1.760518, 20.913722], [6.527115, 4.216401, 21.522638], [7.982309, 6.640482, 22.15294], [6.527115, 1.196391, 0.400862], [7.973424, 3.617926, 1.053431], [6.527115, 6.082052, 1.653866], [7.979413, 8.489185, 2.422702], [6.527115, 2.15454, 3.168894], [7.979893, 4.638193, 3.709047], [6.527115, 6.975953, 4.358289], [7.976411, 2.661273, 5.586035], [7.977581, 7.522395, 16.394598], [6.527115, 1.274188, 15.791586], [7.97989, 3.645143, 15.068694], [6.527115, 6.077474, 14.322403], [7.97716, -0.191601, 13.6879], [6.527115, 2.217727, 13.026368], [7.977917, 4.632957, 12.297433], [6.527115, 7.054375, 11.61684], [7.977844, 0.764979, 10.957347], [6.527115, 3.188356, 10.280587], [7.9791, 5.603967, 9.552145], [6.527115, 8.009444, 8.885335], [7.978454, 1.744053, 8.257277], [6.527115, 4.177184, 7.512024], [7.98061, 6.545525, 6.780262], [6.527115, 0.303195, 6.187943]]}, "relaxed_by_dft_angstrom": {"symbols": ["Ag", "Ag", "Ag", "Ag", "Ag", "Tc", "Ag", "Ag", "Ag", "Ag", "Ag", "Ag", "Ag", "Ag", "Ag", "Ag", "Ag", "Ag", "Ag", "Ag", "Ag", "Ag", "Ag", "Ag", "Ag", "Ag", "Ag", "Ag", "Ag", "Ag", "Ag", "Ag", "Ag", "Ag", "Ag", "Ag", "Ag", "Ag", "Ag", "Ag", "Ag", "Ag", "Ag", "Ag", "Ag", "Ag", "Ag", "Ag", "Ag", "Ag", "Ag", "Ag", "Ag", "Ag", "Ag", "Ag", "Ag", "Ag", "Ag", "Ag", "Ag", "Ag", "Ag", "Ag", "Ag", "Ag", "Ag", "Ag", "Ag", "Ag", "Ag", "Ag", "Ag", "Ag", "Ag", "Ag", "Ag", "Ag", "Ag", "Ag", "Ag", "Ag", "Ag", "Ag", "Ag", "Ag", "Ag", "Ag", "Ag", "Ag", "Ag", "Ag", "Ag", "Ag", "Ag", "Ag"], "cell": [[8.707596, 0.0, 0.0], [0.0, 8.707596, 0.0], [0.0, -0.87076, 22.539511]], "positions": [[0.718642, 5.164891, 16.986754], [2.173317, 0.864688, 18.213432], [0.727244, 3.201479, 18.870346], [2.173317, 5.706166, 19.392222], [0.725509, -0.643657, 20.136111], [2.173317, 1.756376, 20.907559], [0.727225, 4.214776, 21.522251], [2.173317, 6.642637, 22.166799], [0.725525, 1.201865, 0.404958], [2.173317, 3.618451, 1.060124], [0.721212, 6.082026, 1.66344], [2.173317, 8.495549, 2.442181], [0.720086, 2.148392, 3.178241], [2.173317, 4.637034, 3.725149], [0.721762, 6.974309, 4.354255], [2.173317, 2.6574, 5.587798], [2.173317, 7.522359, 16.404593], [0.723009, 1.277511, 15.789424], [2.173317, 3.6465, 15.068257], [0.720845, 6.081931, 14.322893], [2.173317, -0.187477, 13.694184], [0.721656, 2.221445, 13.019082], [2.173317, 4.635948, 12.299979], [0.720869, 7.056938, 11.619848], [2.173317, 0.764132, 10.958045], [0.722927, 3.189437, 10.275176], [2.173317, 5.603414, 9.552772], [0.722117, 8.008111, 8.880449], [2.173317, 1.738493, 8.252719], [0.723158, 4.178417, 7.504231], [2.173317, 6.542003, 6.775562], [0.721536, 0.301346, 6.173185], [3.627992, 5.164891, 16.986754], [5.076746, 0.867449, 18.211963], [3.61939, 3.201479, 18.870346], [5.074495, 5.691125, 19.398526], [3.621125, -0.643657, 20.136111], [5.071046, 1.759368, 20.915096], [3.619409, 4.214776, 21.522251], [5.07374, 6.647126, 22.163307], [3.621109, 1.201865, 0.404958], [5.078025, 3.622335, 1.061903], [3.625422, 6.082026, 1.66344], [5.07394, 8.493169, 2.440186], [3.626548, 2.148392, 3.178241], [5.076464, 4.637096, 3.722551], [3.624872, 6.974309, 4.354255], [5.077432, 2.65962, 5.5878], [5.077277, 7.523301, 16.407506], [3.623625, 1.277511, 15.789424], [5.076082, 3.641162, 15.073924], [3.625789, 6.081931, 14.322893], [5.076138, -0.188002, 13.693378], [3.624978, 2.221445, 13.019082], [5.07717, 4.631928, 12.301675], [3.625765, 7.056938, 11.619848], [5.075887, 0.764674, 10.955054], [3.623707, 3.189437, 10.275176], [5.075086, 5.601562, 9.554547], [3.624517, 8.008111, 8.880449], [5.074256, 1.740479, 8.253287], [3.623476, 4.178417, 7.504231], [5.073855, 6.54023, 6.777671], [3.625098, 0.301346, 6.173185], [6.527115, 5.163681, 16.991403], [7.977484, 0.867449, 18.211963], [6.527115, 3.19766, 18.859461], [7.979735, 5.691125, 19.398526], [6.527115, -0.653129, 20.12509], [7.983184, 1.759368, 20.915096], [6.527115, 4.224784, 21.521404], [7.98049, 6.647126, 22.163307], [6.527115, 1.200175, 0.409478], [7.976205, 3.622335, 1.061903], [6.527115, 6.08502, 1.662574], [7.98029, 8.493169, 2.440186], [6.527115, 2.14655, 3.177308], [7.977766, 4.637096, 3.722551], [6.527115, 6.974152, 4.359712], [7.976798, 2.65962, 5.5878], [7.976953, 7.523301, 16.407506], [6.527115, 1.276554, 15.792342], [7.978148, 3.641162, 15.073924], [6.527115, 6.081418, 14.324461], [7.978092, -0.188002, 13.693378], [6.527115, 2.219396, 13.021128], [7.97706, 4.631928, 12.301675], [6.527115, 7.056637, 11.618771], [7.978343, 0.764674, 10.955054], [6.527115, 3.188109, 10.272304], [7.979144, 5.601562, 9.554547], [6.527115, 8.006667, 8.879868], [7.979974, 1.740479, 8.253287], [6.527115, 4.181014, 7.504386], [7.980375, 6.54023, 6.777671], [6.527115, 0.302153, 6.17769]]}}, {"cell": "Σ9(221) tilt boundary with one Tc", "site": "in place of one Ag, 0.0 Å from site 7, with like sites only 2.90 Å apart, 11 neighbours at 2.84–2.92 Å and the next at 4.07, +2.8 µB", "energy_from_the_grain_eV": 0.08, "dft_version": "0.2.0", "k_mesh": [4, 4, 2], "energy_eV": -727777.2597739209, "stress_GPa": [[0.8899, -0.0, -0.0], [-0.0, -0.1528, 0.0169], [-0.0, 0.0169, -0.0139]], "total_site_moment_bohr_magnetons": 2.87, "start_made_by": "relaxation in the learned potential PET-OMat", "start_angstrom": {"symbols": ["Ag", "Ag", "Ag", "Ag", "Ag", "Ag", "Ag", "Ag", "Ag", "Ag", "Ag", "Ag", "Ag", "Ag", "Ag", "Ag", "Ag", "Ag", "Ag", "Ag", "Ag", "Ag", "Ag", "Ag", "Ag", "Ag", "Ag", "Ag", "Ag", "Tc", "Ag", "Ag", "Ag", "Ag", "Ag", "Ag", "Ag", "Ag", "Ag", "Ag", "Ag", "Ag", "Ag", "Ag", "Ag", "Ag", "Ag", "Ag", "Ag", "Ag", "Ag", "Ag", "Ag", "Ag", "Ag", "Ag", "Ag", "Ag", "Ag", "Ag", "Ag", "Ag", "Ag", "Ag", "Ag", "Ag", "Ag", "Ag", "Ag", "Ag", "Ag", "Ag", "Ag", "Ag", "Ag", "Ag", "Ag", "Ag", "Ag", "Ag", "Ag", "Ag", "Ag", "Ag", "Ag", "Ag", "Ag", "Ag", "Ag", "Ag", "Ag", "Ag", "Ag", "Ag", "Ag", "Ag"], "cell": [[8.707596, 0.0, 0.0], [0.0, 8.707596, 0.0], [0.0, -0.87076, 22.539511]], "positions": [[0.722051, 5.163686, 16.983286], [2.172883, 0.86201, 18.209826], [0.722051, 3.195602, 18.872039], [2.172681, 5.676923, 19.400094], [0.722051, -0.651087, 20.134867], [2.173003, 1.7509, 20.921441], [0.722051, 4.216436, 21.529049], [2.172947, 6.646528, 22.16125], [0.722051, 1.19482, 0.422921], [2.174023, 3.617729, 1.063376], [0.722051, 6.088963, 1.661498], [2.173292, 8.494971, 2.450059], [0.722051, 2.158102, 3.190332], [2.172209, 4.646057, 3.716352], [0.722051, 6.980999, 4.360795], [2.1568, 2.700301, 5.608515], [2.173021, 7.523589, 16.38628], [0.722051, 1.279563, 15.782554], [2.173071, 3.650356, 15.054058], [0.722051, 6.082669, 14.313642], [2.173419, -0.184431, 13.682998], [0.722051, 2.223913, 13.006545], [2.173415, 4.636879, 12.291194], [0.722051, 7.061743, 11.614123], [2.173235, 0.764063, 10.949951], [0.722051, 3.200184, 10.256359], [2.167637, 5.604745, 9.547095], [0.722051, 8.006935, 8.874612], [2.169902, 1.746495, 8.255547], [0.722051, 4.151407, 7.562081], [2.157157, 6.497315, 6.771847], [0.722051, 0.302967, 6.181321], [3.62378, 5.164273, 16.985658], [5.075849, 0.863583, 18.208184], [3.624257, 3.194977, 18.871437], [5.075849, 5.67611, 19.400908], [3.625238, -0.651913, 20.133325], [5.075849, 1.750103, 20.920065], [3.623454, 4.217084, 21.527665], [5.075849, 6.643534, 22.161808], [3.624196, 1.193764, 0.420131], [5.075849, 3.618539, 1.057472], [3.621511, 6.085687, 1.661264], [5.075849, 8.486627, 2.437332], [3.625616, 2.153153, 3.193361], [5.075849, 4.642427, 3.70758], [3.625437, 6.978912, 4.364141], [5.075849, 2.675162, 5.597226], [5.075849, 7.522524, 16.38916], [3.624238, 1.27875, 15.783191], [5.075849, 3.649566, 15.056571], [3.624295, 6.082382, 14.315656], [5.075849, -0.185566, 13.686845], [3.623639, 2.219919, 13.015092], [5.075849, 4.63911, 12.292887], [3.624851, 7.059801, 11.612519], [5.075849, 0.763938, 10.949323], [3.627795, 3.188557, 10.281258], [5.075849, 5.605689, 9.553508], [3.621267, 8.007637, 8.874302], [5.075849, 1.741423, 8.257181], [3.609913, 4.174919, 7.526301], [5.075849, 6.54276, 6.77997], [3.616308, 0.310541, 6.182192], [6.527918, 5.164273, 16.985658], [7.978816, 0.86201, 18.209826], [6.527441, 3.194977, 18.871437], [7.979017, 5.676923, 19.400094], [6.52646, -0.651913, 20.133325], [7.978695, 1.7509, 20.921441], [6.528244, 4.217084, 21.527665], [7.978751, 6.646528, 22.16125], [6.527502, 1.193764, 0.420131], [7.977676, 3.617729, 1.063376], [6.530187, 6.085687, 1.661264], [7.978406, 8.494971, 2.450059], [6.526082, 2.153153, 3.193361], [7.979489, 4.646057, 3.716352], [6.526261, 6.978912, 4.364141], [7.994898, 2.700301, 5.608515], [7.978677, 7.523589, 16.38628], [6.52746, 1.27875, 15.783191], [7.978627, 3.650356, 15.054058], [6.527403, 6.082382, 14.315656], [7.978279, -0.184431, 13.682998], [6.52806, 2.219919, 13.015092], [7.978283, 4.636879, 12.291194], [6.526847, 7.059801, 11.612519], [7.978463, 0.764063, 10.949951], [6.523903, 3.188557, 10.281258], [7.984061, 5.604745, 9.547095], [6.530431, 8.007637, 8.874302], [7.981796, 1.746495, 8.255547], [6.541785, 4.174919, 7.526301], [7.994542, 6.497315, 6.771847], [6.53539, 0.310541, 6.182192]]}, "relaxed_by_dft_angstrom": {"symbols": ["Ag", "Ag", "Ag", "Ag", "Ag", "Ag", "Ag", "Ag", "Ag", "Ag", "Ag", "Ag", "Ag", "Ag", "Ag", "Ag", "Ag", "Ag", "Ag", "Ag", "Ag", "Ag", "Ag", "Ag", "Ag", "Ag", "Ag", "Ag", "Ag", "Tc", "Ag", "Ag", "Ag", "Ag", "Ag", "Ag", "Ag", "Ag", "Ag", "Ag", "Ag", "Ag", "Ag", "Ag", "Ag", "Ag", "Ag", "Ag", "Ag", "Ag", "Ag", "Ag", "Ag", "Ag", "Ag", "Ag", "Ag", "Ag", "Ag", "Ag", "Ag", "Ag", "Ag", "Ag", "Ag", "Ag", "Ag", "Ag", "Ag", "Ag", "Ag", "Ag", "Ag", "Ag", "Ag", "Ag", "Ag", "Ag", "Ag", "Ag", "Ag", "Ag", "Ag", "Ag", "Ag", "Ag", "Ag", "Ag", "Ag", "Ag", "Ag", "Ag", "Ag", "Ag", "Ag", "Ag"], "cell": [[8.707596, 0.0, 0.0], [0.0, 8.707596, 0.0], [0.0, -0.87076, 22.539511]], "positions": [[0.722051, 5.168641, 16.98514], [2.17285, 0.862923, 18.216358], [0.722051, 3.199425, 18.856866], [2.172546, 5.687676, 19.397796], [0.722051, -0.655071, 20.130649], [2.173765, 1.756016, 20.913817], [0.722051, 4.218201, 21.52078], [2.17178, 6.644015, 22.167036], [0.722051, 1.194679, 0.411242], [2.173606, 3.617559, 1.06237], [0.722051, 6.079036, 1.667045], [2.171701, 8.492912, 2.449391], [0.722051, 2.148355, 3.177639], [2.174044, 4.63701, 3.731198], [0.722051, 6.97018, 4.361822], [2.170811, 2.654448, 5.584309], [2.173111, 7.525811, 16.402617], [0.722051, 1.280282, 15.791559], [2.172134, 3.64373, 15.070782], [0.722051, 6.085025, 14.320566], [2.173293, -0.18336, 13.692559], [0.722051, 2.22487, 13.014911], [2.174386, 4.63402, 12.301003], [0.722051, 7.05883, 11.617976], [2.172937, 0.769164, 10.956747], [0.722051, 3.202409, 10.260625], [2.172601, 5.601874, 9.550406], [0.722051, 8.015208, 8.883712], [2.171988, 1.749735, 8.254524], [0.722051, 4.173315, 7.50214], [2.170824, 6.536496, 6.781009], [0.722051, 0.2955, 6.178504], [3.623145, 5.166988, 16.986805], [5.075849, 0.862914, 18.215228], [3.625049, 3.197969, 18.857271], [5.075849, 5.687009, 19.39499], [3.624736, -0.657308, 20.129436], [5.075849, 1.754169, 20.912077], [3.624329, 4.219511, 21.519383], [5.075849, 6.641269, 22.165218], [3.623751, 1.192327, 0.40835], [5.075849, 3.61809, 1.056413], [3.621632, 6.079766, 1.66474], [5.075849, 8.487722, 2.437637], [3.627974, 2.147047, 3.173476], [5.075849, 4.642241, 3.721322], [3.623085, 6.978164, 4.359258], [5.075849, 2.660763, 5.583574], [5.075849, 7.523899, 16.405534], [3.624737, 1.282509, 15.793856], [5.075849, 3.645808, 15.071259], [3.623252, 6.085252, 14.322482], [5.075849, -0.183367, 13.697864], [3.625563, 2.223184, 13.01911], [5.075849, 4.639309, 12.302273], [3.624438, 7.060665, 11.61872], [5.075849, 0.765837, 10.954787], [3.627048, 3.191431, 10.276474], [5.075849, 5.600992, 9.556722], [3.622988, 8.011161, 8.882126], [5.075849, 1.743656, 8.254603], [3.620254, 4.180734, 7.499649], [5.075849, 6.544542, 6.778783], [3.623146, 0.302791, 6.180608], [6.528553, 5.166988, 16.986805], [7.978849, 0.862923, 18.216358], [6.526649, 3.197969, 18.857271], [7.979152, 5.687676, 19.397796], [6.526962, -0.657308, 20.129436], [7.977933, 1.756016, 20.913817], [6.527369, 4.219511, 21.519383], [7.979918, 6.644015, 22.167036], [6.527947, 1.192327, 0.40835], [7.978092, 3.617559, 1.06237], [6.530067, 6.079766, 1.66474], [7.979997, 8.492912, 2.449391], [6.523724, 2.147047, 3.173476], [7.977654, 4.63701, 3.731198], [6.528613, 6.978164, 4.359258], [7.980887, 2.654448, 5.584309], [7.978587, 7.525811, 16.402617], [6.526962, 1.282509, 15.793856], [7.979564, 3.64373, 15.070782], [6.528446, 6.085252, 14.322482], [7.978405, -0.18336, 13.692559], [6.526135, 2.223184, 13.01911], [7.977312, 4.63402, 12.301003], [6.52726, 7.060665, 11.61872], [7.978761, 0.769164, 10.956747], [6.52465, 3.191431, 10.276474], [7.979097, 5.601874, 9.550406], [6.52871, 8.011161, 8.882126], [7.97971, 1.749735, 8.254524], [6.531445, 4.180734, 7.499649], [7.980874, 6.536496, 6.781009], [6.528552, 0.302791, 6.180608]]}}, {"cell": "Σ9(221) tilt boundary with one Tc", "site": "in place of one Ag, 0.0 Å from site 4, with like sites only 2.90 Å apart, 11 neighbours at 2.86–2.95 Å and the next at 3.57, +2.8 µB", "energy_from_the_grain_eV": 0.097, "dft_version": "0.2.0", "k_mesh": [4, 4, 2], "energy_eV": -727777.2427957358, "stress_GPa": [[0.8936, -0.0, -0.0], [-0.0, -0.1596, 0.0215], [-0.0, 0.0215, -0.02]], "total_site_moment_bohr_magnetons": 2.96, "start_made_by": "relaxation in the learned potential PET-OMat", "start_angstrom": {"symbols": ["Ag", "Ag", "Ag", "Ag", "Ag", "Ag", "Ag", "Ag", "Ag", "Ag", "Ag", "Ag", "Ag", "Ag", "Ag", "Ag", "Ag", "Tc", "Ag", "Ag", "Ag", "Ag", "Ag", "Ag", "Ag", "Ag", "Ag", "Ag", "Ag", "Ag", "Ag", "Ag", "Ag", "Ag", "Ag", "Ag", "Ag", "Ag", "Ag", "Ag", "Ag", "Ag", "Ag", "Ag", "Ag", "Ag", "Ag", "Ag", "Ag", "Ag", "Ag", "Ag", "Ag", "Ag", "Ag", "Ag", "Ag", "Ag", "Ag", "Ag", "Ag", "Ag", "Ag", "Ag", "Ag", "Ag", "Ag", "Ag", "Ag", "Ag", "Ag", "Ag", "Ag", "Ag", "Ag", "Ag", "Ag", "Ag", "Ag", "Ag", "Ag", "Ag", "Ag", "Ag", "Ag", "Ag", "Ag", "Ag", "Ag", "Ag", "Ag", "Ag", "Ag", "Ag", "Ag", "Ag"], "cell": [[8.707596, 0.0, 0.0], [0.0, 8.707596, 0.0], [0.0, -0.87076, 22.539511]], "positions": [[0.722051, 5.197263, 16.993817], [2.154376, 0.889453, 18.176165], [0.722051, 3.205349, 18.838985], [2.175677, 5.679068, 19.405528], [0.722051, -0.642755, 20.114918], [2.173803, 1.755355, 20.906893], [0.722051, 4.21546, 21.51418], [2.172888, 6.650892, 22.149536], [0.722051, 1.197955, 0.406408], [2.172547, 3.621832, 1.050491], [0.722051, 6.087699, 1.652813], [2.172587, 8.490851, 2.432504], [0.722051, 2.159342, 3.172551], [2.172921, 4.641772, 3.710914], [0.722051, 6.979931, 4.3611], [2.172147, 2.663833, 5.589979], [2.166599, 7.536675, 16.381612], [0.722051, 1.243284, 15.741616], [2.155355, 3.617866, 15.111551], [0.722051, 6.070325, 14.321728], [2.16443, -0.18884, 13.690598], [0.722051, 2.212419, 13.030671], [2.173098, 4.62792, 12.311596], [0.722051, 7.045287, 11.617554], [2.175514, 0.760745, 10.957334], [0.722051, 3.185662, 10.290395], [2.175474, 5.600005, 9.559618], [0.722051, 8.006715, 8.891963], [2.173524, 1.744298, 8.261773], [0.722051, 4.176247, 7.520231], [2.17423, 6.547251, 6.787986], [0.722051, 0.30464, 6.193974], [3.622423, 5.174888, 16.990146], [5.075849, 0.871777, 18.202625], [3.625918, 3.199848, 18.866491], [5.075849, 5.68197, 19.39886], [3.623253, -0.638902, 20.118999], [5.075849, 1.755241, 20.91062], [3.624071, 4.218925, 21.522881], [5.075849, 6.648138, 22.152899], [3.625082, 1.198179, 0.410528], [5.075849, 3.621896, 1.052434], [3.622819, 6.087863, 1.655109], [5.075849, 8.490925, 2.433922], [3.623953, 2.159066, 3.17636], [5.075849, 4.642886, 3.708857], [3.62413, 6.979348, 4.360584], [5.075849, 2.666657, 5.589752], [5.075849, 7.522329, 16.393388], [3.608485, 1.269637, 15.782453], [5.075849, 3.639971, 15.075622], [3.622124, 6.069158, 14.32456], [5.075849, -0.194854, 13.690585], [3.624123, 2.217622, 13.032453], [5.075849, 4.628326, 12.304956], [3.624095, 7.051273, 11.625278], [5.075849, 0.762452, 10.966113], [3.623654, 3.185631, 10.291154], [5.075849, 5.600777, 9.557545], [3.626279, 8.009533, 8.891349], [5.075849, 1.744792, 8.262711], [3.62484, 4.173935, 7.520846], [5.075849, 6.546528, 6.785534], [3.624751, 0.30679, 6.190461], [6.529275, 5.174888, 16.990146], [7.997322, 0.889453, 18.176165], [6.525781, 3.199848, 18.866491], [7.976021, 5.679068, 19.405528], [6.528445, -0.638902, 20.118999], [7.977895, 1.755355, 20.906893], [6.527627, 4.218925, 21.522881], [7.97881, 6.650892, 22.149536], [6.526616, 1.198179, 0.410528], [7.979151, 3.621832, 1.050491], [6.528879, 6.087863, 1.655109], [7.979112, 8.490851, 2.432504], [6.527745, 2.159066, 3.17636], [7.978777, 4.641772, 3.710914], [6.527568, 6.979348, 4.360584], [7.979551, 2.663833, 5.589979], [7.9851, 7.536675, 16.381612], [6.543213, 1.269637, 15.782453], [7.996343, 3.617866, 15.111551], [6.529574, 6.069158, 14.32456], [7.987268, -0.18884, 13.690598], [6.527575, 2.217622, 13.032453], [7.9786, 4.62792, 12.311596], [6.527603, 7.051273, 11.625278], [7.976184, 0.760745, 10.957334], [6.528044, 3.185631, 10.291154], [7.976224, 5.600005, 9.559618], [6.52542, 8.009533, 8.891349], [7.978174, 1.744298, 8.261773], [6.526858, 4.173935, 7.520846], [7.977469, 6.547251, 6.787986], [6.526947, 0.30679, 6.190461]]}, "relaxed_by_dft_angstrom": {"symbols": ["Ag", "Ag", "Ag", "Ag", "Ag", "Ag", "Ag", "Ag", "Ag", "Ag", "Ag", "Ag", "Ag", "Ag", "Ag", "Ag", "Ag", "Tc", "Ag", "Ag", "Ag", "Ag", "Ag", "Ag", "Ag", "Ag", "Ag", "Ag", "Ag", "Ag", "Ag", "Ag", "Ag", "Ag", "Ag", "Ag", "Ag", "Ag", "Ag", "Ag", "Ag", "Ag", "Ag", "Ag", "Ag", "Ag", "Ag", "Ag", "Ag", "Ag", "Ag", "Ag", "Ag", "Ag", "Ag", "Ag", "Ag", "Ag", "Ag", "Ag", "Ag", "Ag", "Ag", "Ag", "Ag", "Ag", "Ag", "Ag", "Ag", "Ag", "Ag", "Ag", "Ag", "Ag", "Ag", "Ag", "Ag", "Ag", "Ag", "Ag", "Ag", "Ag", "Ag", "Ag", "Ag", "Ag", "Ag", "Ag", "Ag", "Ag", "Ag", "Ag", "Ag", "Ag", "Ag", "Ag"], "cell": [[8.707596, 0.0, 0.0], [0.0, 8.707596, 0.0], [0.0, -0.87076, 22.539511]], "positions": [[0.722051, 5.176424, 16.979424], [2.173546, 0.855486, 18.22721], [0.722051, 3.189558, 18.827991], [2.173402, 5.689513, 19.39304], [0.722051, -0.656869, 20.141671], [2.174442, 1.760212, 20.916569], [0.722051, 4.22256, 21.502568], [2.174706, 6.645047, 22.166876], [0.722051, 1.197024, 0.410337], [2.170806, 3.625517, 1.057219], [0.722051, 6.084097, 1.659669], [2.17337, 8.495614, 2.445531], [0.722051, 2.151722, 3.174984], [2.172087, 4.638756, 3.725232], [0.722051, 6.975543, 4.357651], [2.171615, 2.657896, 5.588404], [2.171966, 7.534277, 16.394881], [0.722051, 1.29258, 15.804266], [2.170644, 3.645028, 15.067743], [0.722051, 6.085368, 14.316453], [2.167245, -0.176588, 13.695578], [0.722051, 2.214653, 13.01056], [2.172657, 4.633019, 12.300622], [0.722051, 7.055305, 11.614045], [2.176434, 0.76003, 10.95], [0.722051, 3.187084, 10.273024], [2.174996, 5.598093, 9.553688], [0.722051, 8.004077, 8.879404], [2.17321, 1.73998, 8.253822], [0.722051, 4.180294, 7.504186], [2.174399, 6.539375, 6.778085], [0.722051, 0.300272, 6.179294], [3.621949, 5.166469, 16.983932], [5.075849, 0.863451, 18.221195], [3.624063, 3.199294, 18.856463], [5.075849, 5.691193, 19.391347], [3.627496, -0.653473, 20.138834], [5.075849, 1.760451, 20.915283], [3.62391, 4.223227, 21.517234], [5.075849, 6.64284, 22.171051], [3.625002, 1.197558, 0.412624], [5.075849, 3.622522, 1.06043], [3.622985, 6.081847, 1.664939], [5.075849, 8.495485, 2.445891], [3.623194, 2.15369, 3.177228], [5.075849, 4.639396, 3.727396], [3.624422, 6.975994, 4.35713], [5.075849, 2.656767, 5.586973], [5.075849, 7.522251, 16.407486], [3.620198, 1.287712, 15.800831], [5.075849, 3.64539, 15.070369], [3.623967, 6.086995, 14.320495], [5.075849, -0.185087, 13.697456], [3.62544, 2.219423, 13.020904], [5.075849, 4.631469, 12.305209], [3.624336, 7.053761, 11.620569], [5.075849, 0.757712, 10.959977], [3.625368, 3.185382, 10.279159], [5.075849, 5.597111, 9.553996], [3.62583, 8.003702, 8.880574], [5.075849, 1.737855, 8.255396], [3.625501, 4.175649, 7.504507], [5.075849, 6.538545, 6.777593], [3.624579, 0.302081, 6.177182], [6.529749, 5.166469, 16.983932], [7.978153, 0.855486, 18.22721], [6.527636, 3.199294, 18.856463], [7.978297, 5.689513, 19.39304], [6.524202, -0.653473, 20.138834], [7.977256, 1.760212, 20.916569], [6.527788, 4.223227, 21.517234], [7.976993, 6.645047, 22.166876], [6.526696, 1.197558, 0.412624], [7.980892, 3.625517, 1.057219], [6.528713, 6.081847, 1.664939], [7.978328, 8.495614, 2.445531], [6.528504, 2.15369, 3.177228], [7.979611, 4.638756, 3.725232], [6.527276, 6.975994, 4.35713], [7.980083, 2.657896, 5.588404], [7.979732, 7.534277, 16.394881], [6.5315, 1.287712, 15.800831], [7.981054, 3.645028, 15.067743], [6.527731, 6.086995, 14.320495], [7.984454, -0.176588, 13.695578], [6.526258, 2.219423, 13.020904], [7.979041, 4.633019, 12.300622], [6.527362, 7.053761, 11.620569], [7.975264, 0.76003, 10.95], [6.52633, 3.185382, 10.279159], [7.976702, 5.598093, 9.553688], [6.525868, 8.003702, 8.880574], [7.978489, 1.73998, 8.253822], [6.526197, 4.175649, 7.504507], [7.977299, 6.539375, 6.778085], [6.52712, 0.302081, 6.177182]]}}, {"cell": "clean Σ5(100) twist boundary", "dft_version": "0.2.0", "k_mesh": [4, 4, 2], "energy_eV": -760389.0121489483, "stress_GPa": [[1.06, -0.0286, 0.0035], [-0.0286, 1.1029, 0.0017], [0.0035, 0.0017, 0.3469]], "total_site_moment_bohr_magnetons": 0.0, "start_made_by": "relaxation in the learned potential PET-OMat", "start_angstrom": {"symbols": ["Ag", "Ag", "Ag", "Ag", "Ag", "Ag", "Ag", "Ag", "Ag", "Ag", "Ag", "Ag", "Ag", "Ag", "Ag", "Ag", "Ag", "Ag", "Ag", "Ag", "Ag", "Ag", "Ag", "Ag", "Ag", "Ag", "Ag", "Ag", "Ag", "Ag", "Ag", "Ag", "Ag", "Ag", "Ag", "Ag", "Ag", "Ag", "Ag", "Ag", "Ag", "Ag", "Ag", "Ag", "Ag", "Ag", "Ag", "Ag", "Ag", "Ag", "Ag", "Ag", "Ag", "Ag", "Ag", "Ag", "Ag", "Ag", "Ag", "Ag", "Ag", "Ag", "Ag", "Ag", "Ag", "Ag", "Ag", "Ag", "Ag", "Ag", "Ag", "Ag", "Ag", "Ag", "Ag", "Ag", "Ag", "Ag", "Ag", "Ag", "Ag", "Ag", "Ag", "Ag", "Ag", "Ag", "Ag", "Ag", "Ag", "Ag", "Ag", "Ag", "Ag", "Ag", "Ag", "Ag", "Ag", "Ag", "Ag", "Ag"], "cell": [[8.707596, -2.902532, 0.0], [2.902532, 8.707596, 0.0], [2.322026, 1.161013, 21.199068]], "positions": [[11.021211, 4.079211, 16.88076], [5.206446, 4.1582, 17.155065], [5.296016, 6.994522, 17.153913], [2.237293, 1.16633, 17.154943], [11.03289, 1.100667, 17.155405], [12.455213, 5.500447, 19.139728], [6.668747, 5.534104, 19.210138], [9.589259, 2.657854, 19.149111], [3.795747, 2.606174, 19.139265], [3.732892, 5.552141, 19.139755], [-0.008127, 0.016319, 0.010571], [8.709951, 0.014754, 0.010355], [8.705249, 2.922838, 0.026208], [5.210651, 4.075877, 21.194002], [2.883923, 5.822948, 0.010787], [1.460686, 1.498269, 2.080482], [10.183007, 1.446574, 2.080454], [10.120153, 4.392542, 2.080945], [4.32664, 4.340861, 2.071099], [7.247153, 1.464612, 2.010072], [2.894688, 2.919504, 4.33945], [2.883009, 5.898048, 4.064805], [11.678606, 5.832385, 4.065267], [8.619883, 0.004194, 4.066297], [8.709453, 2.840515, 4.065145], [4.288993, 7.327638, 14.664679], [9.570921, -0.274099, 14.938984], [9.044216, 3.734495, 14.664339], [11.366513, 2.102775, 14.664801], [4.868726, 3.152712, 14.665831], [9.279566, 1.719918, 12.680479], [2.859581, 2.92118, 12.670633], [11.018485, 4.080808, 12.609606], [4.670999, 5.236505, 12.680016], [12.765568, 6.440314, 12.679989], [11.311748, 2.048092, 10.610105], [4.931215, 3.218429, 10.609889], [4.352328, 7.274881, 10.625742], [9.563571, -0.276166, 10.594468], [8.984685, 3.780286, 10.610321], [4.636334, 5.278797, 8.539731], [1.150331, 0.558401, 8.540221], [9.2449, 1.762211, 8.540194], [2.897414, 2.917907, 8.610604], [11.056318, 4.077535, 8.549577], [9.626907, -0.328923, 6.555531], [9.047174, 3.846004, 6.554378], [2.549387, 4.89594, 6.555409], [4.871683, 3.26422, 6.555871], [4.344979, 7.272814, 6.281226], [5.216147, 1.176679, 16.88076], [11.01151, 7.060732, 17.155065], [8.198548, 1.189458, 17.153913], [8.042357, 4.068862, 17.154943], [8.130358, 6.905731, 17.155405], [6.650149, 2.597915, 19.139728], [9.571279, -0.27096, 19.210138], [6.686728, 8.462918, 19.149111], [9.600811, 5.508705, 19.139265], [6.635424, -0.252923, 19.139755], [5.796937, 2.918851, 0.010571], [5.807419, 5.819818, 0.010355], [2.900185, 0.020306, 0.026208], [11.015715, 6.978409, 21.194002], [5.786455, 0.017884, 0.010787], [7.26575, 4.400801, 2.080482], [7.280476, 7.251638, 2.080454], [4.315089, 1.49001, 2.080945], [7.229172, -1.464203, 2.071099], [4.344621, 7.269675, 2.010072], [8.699752, 5.822036, 4.33945], [5.785541, 0.092984, 4.064805], [5.873543, 2.929853, 4.065267], [5.717351, 5.809258, 4.066297], [2.904389, -0.062016, 4.065145], [7.191525, 1.522574, 14.664679], [6.668389, 5.530965, 14.938984], [3.239152, 0.831964, 14.664339], [8.463981, 7.907839, 14.664801], [10.673789, 6.055243, 14.665831], [6.377034, 7.524982, 12.680479], [8.664645, 5.823712, 12.670633], [5.213421, 1.178276, 12.609606], [7.573531, -0.568559, 12.680016], [6.960504, 3.537782, 12.679989], [5.506684, -0.85444, 10.610105], [10.736278, 6.120961, 10.609889], [7.25486, 1.469817, 10.625742], [6.661039, 5.528898, 10.594468], [3.179621, 0.877754, 10.610321], [7.538866, -0.526266, 8.539731], [6.955395, 3.460933, 8.540221], [6.342368, 7.567275, 8.540194], [8.702478, 5.820439, 8.610604], [5.251254, 1.175003, 8.549577], [6.724375, 5.476141, 6.555531], [3.24211, 0.943472, 6.554378], [5.451919, -0.909124, 6.555409], [10.676747, 6.166752, 6.555871], [7.247511, 1.46775, 6.281226]]}, "relaxed_by_dft_angstrom": {"symbols": ["Ag", "Ag", "Ag", "Ag", "Ag", "Ag", "Ag", "Ag", "Ag", "Ag", "Ag", "Ag", "Ag", "Ag", "Ag", "Ag", "Ag", "Ag", "Ag", "Ag", "Ag", "Ag", "Ag", "Ag", "Ag", "Ag", "Ag", "Ag", "Ag", "Ag", "Ag", "Ag", "Ag", "Ag", "Ag", "Ag", "Ag", "Ag", "Ag", "Ag", "Ag", "Ag", "Ag", "Ag", "Ag", "Ag", "Ag", "Ag", "Ag", "Ag", "Ag", "Ag", "Ag", "Ag", "Ag", "Ag", "Ag", "Ag", "Ag", "Ag", "Ag", "Ag", "Ag", "Ag", "Ag", "Ag", "Ag", "Ag", "Ag", "Ag", "Ag", "Ag", "Ag", "Ag", "Ag", "Ag", "Ag", "Ag", "Ag", "Ag", "Ag", "Ag", "Ag", "Ag", "Ag", "Ag", "Ag", "Ag", "Ag", "Ag", "Ag", "Ag", "Ag", "Ag", "Ag", "Ag", "Ag", "Ag", "Ag", "Ag"], "cell": [[8.707596, -2.902532, 0.0], [2.902532, 8.707596, 0.0], [2.322026, 1.161013, 21.199068]], "positions": [[11.021211, 4.079211, 16.88076], [5.206446, 4.1582, 17.155065], [5.296016, 6.994522, 17.153913], [2.237293, 1.16633, 17.154943], [11.03289, 1.100667, 17.155405], [12.455213, 5.500447, 19.139728], [6.668747, 5.534104, 19.210138], [9.58926, 2.657854, 19.149111], [3.795747, 2.606173, 19.139265], [3.732892, 5.552141, 19.139755], [-0.008127, 0.016319, 0.010571], [8.709951, 0.014754, 0.010355], [8.705249, 2.922838, 0.026208], [5.210651, 4.075877, 21.194002], [2.883923, 5.822948, 0.010787], [1.460686, 1.498269, 2.080482], [10.183007, 1.446574, 2.080455], [10.120153, 4.392542, 2.080945], [4.32664, 4.340861, 2.071099], [7.247153, 1.464611, 2.010072], [2.894688, 2.919504, 4.33945], [2.883009, 5.898048, 4.064805], [11.678607, 5.832385, 4.065267], [8.619883, 0.004194, 4.066297], [8.709453, 2.840515, 4.065145], [4.288993, 7.327638, 14.664679], [9.570921, -0.274099, 14.938984], [9.044217, 3.734495, 14.664339], [11.366513, 2.102775, 14.664801], [4.868726, 3.152711, 14.665831], [9.279566, 1.719918, 12.680479], [2.859581, 2.92118, 12.670633], [11.018485, 4.080808, 12.609606], [4.670999, 5.236505, 12.680016], [12.765568, 6.440314, 12.679989], [11.311748, 2.048092, 10.610105], [4.931215, 3.218429, 10.609889], [4.352328, 7.274881, 10.625742], [9.563571, -0.276166, 10.594468], [8.984685, 3.780286, 10.610321], [4.636334, 5.278797, 8.539731], [1.150331, 0.558401, 8.540221], [9.2449, 1.762211, 8.540194], [2.897414, 2.917907, 8.610604], [11.056318, 4.077535, 8.549577], [9.626907, -0.328923, 6.555531], [9.047174, 3.846004, 6.554379], [2.549387, 4.89594, 6.555409], [4.871683, 3.26422, 6.555871], [4.344979, 7.272814, 6.281226], [5.216147, 1.176679, 16.88076], [11.01151, 7.060732, 17.155065], [8.198548, 1.189458, 17.153913], [8.042357, 4.068862, 17.154943], [8.130358, 6.905731, 17.155405], [6.650149, 2.597915, 19.139728], [9.571279, -0.27096, 19.210138], [6.686728, 8.462918, 19.149111], [9.600811, 5.508705, 19.139265], [6.635424, -0.252923, 19.139755], [5.796937, 2.918851, 0.010571], [5.807419, 5.819818, 0.010355], [2.900185, 0.020306, 0.026208], [11.015715, 6.978409, 21.194002], [5.786455, 0.017884, 0.010787], [7.26575, 4.400801, 2.080482], [7.280475, 7.251638, 2.080455], [4.315089, 1.49001, 2.080945], [7.229172, -1.464203, 2.071099], [4.344621, 7.269675, 2.010072], [8.699752, 5.822036, 4.33945], [5.785541, 0.092984, 4.064805], [5.873543, 2.929853, 4.065267], [5.717351, 5.809258, 4.066297], [2.904389, -0.062017, 4.065145], [7.191525, 1.522574, 14.664679], [6.668389, 5.530965, 14.938984], [3.239153, 0.831963, 14.664339], [8.463981, 7.907839, 14.664801], [10.67379, 6.055243, 14.665831], [6.377034, 7.524982, 12.680479], [8.664645, 5.823712, 12.670633], [5.213421, 1.178276, 12.609606], [7.573531, -0.568559, 12.680016], [6.960504, 3.537782, 12.679989], [5.506684, -0.85444, 10.610105], [10.736279, 6.120961, 10.609889], [7.25486, 1.469817, 10.625742], [6.661039, 5.528898, 10.594468], [3.179621, 0.877754, 10.610321], [7.538866, -0.526267, 8.539731], [6.955395, 3.460933, 8.540221], [6.342368, 7.567275, 8.540194], [8.702478, 5.820439, 8.610604], [5.251254, 1.175003, 8.549577], [6.724375, 5.476141, 6.555531], [3.24211, 0.943472, 6.554379], [5.451919, -0.909124, 6.555409], [10.676747, 6.166752, 6.555871], [7.247511, 1.46775, 6.281226]]}}, {"cell": "Σ5(100) twist boundary with one Tc", "site": "in place of one Ag, 0.0 Å from site 3, with like sites only 2.85 Å apart, 12 neighbours at 2.85–3.02 Å and the next at 4.05, +2.6 µB", "energy_from_the_grain_eV": -0.057, "dft_version": "0.2.0", "k_mesh": [4, 4, 2], "energy_eV": -758192.4449737237, "stress_GPa": [[1.1416, -0.0336, -0.0082], [-0.0336, 1.1525, -0.0162], [-0.0082, -0.0162, 0.351]], "total_site_moment_bohr_magnetons": 2.66, "start_made_by": "relaxation in the learned potential PET-OMat", "start_angstrom": {"symbols": ["Ag", "Ag", "Ag", "Ag", "Ag", "Ag", "Ag", "Ag", "Ag", "Ag", "Ag", "Ag", "Ag", "Ag", "Ag", "Ag", "Ag", "Ag", "Ag", "Ag", "Ag", "Ag", "Ag", "Ag", "Ag", "Ag", "Ag", "Ag", "Ag", "Ag", "Ag", "Ag", "Ag", "Ag", "Ag", "Ag", "Ag", "Ag", "Ag", "Ag", "Ag", "Ag", "Ag", "Ag", "Ag", "Ag", "Ag", "Ag", "Ag", "Ag", "Ag", "Ag", "Ag", "Ag", "Ag", "Ag", "Ag", "Ag", "Ag", "Ag", "Ag", "Ag", "Ag", "Ag", "Ag", "Ag", "Ag", "Ag", "Ag", "Ag", "Ag", "Ag", "Ag", "Ag", "Ag", "Ag", "Ag", "Ag", "Ag", "Ag", "Ag", "Tc", "Ag", "Ag", "Ag", "Ag", "Ag", "Ag", "Ag", "Ag", "Ag", "Ag", "Ag", "Ag", "Ag", "Ag", "Ag", "Ag", "Ag", "Ag"], "cell": [[8.707596, -2.902532, 0.0], [2.902532, 8.707596, 0.0], [2.322026, 1.161013, 21.199068]], "positions": [[11.023828, 4.087648, 16.877232], [5.217091, 4.179721, 17.148342], [5.304962, 7.012064, 17.145587], [2.242348, 1.18334, 17.152285], [11.040399, 1.118219, 17.155635], [12.461881, 5.515165, 19.139633], [6.67531, 5.552032, 19.206964], [9.595535, 2.674836, 19.147177], [3.803071, 2.622612, 19.137374], [3.741239, 5.56819, 19.13968], [-0.0019, 0.030319, 0.011668], [8.715908, 0.031199, 0.01229], [8.711043, 2.938649, 0.029782], [5.217794, 4.091414, 21.195157], [2.890853, 5.837482, 0.011909], [1.465503, 1.512784, 2.083719], [10.189091, 1.46123, 2.08616], [10.127621, 4.406325, 2.087923], [4.331424, 4.355505, 2.077347], [7.250452, 1.479024, 2.01583], [2.897318, 2.92644, 4.348935], [2.887011, 5.909808, 4.078188], [11.682909, 5.849425, 4.076439], [8.625944, 0.020565, 4.074479], [8.712163, 2.854453, 4.070138], [4.286427, 7.312407, 14.659062], [9.568729, -0.274326, 14.939799], [9.02098, 3.752338, 14.642641], [11.346616, 2.101989, 14.658691], [4.860572, 3.150604, 14.669029], [9.266826, 1.69923, 12.687241], [2.854245, 2.911757, 12.677772], [10.994753, 4.088522, 12.616938], [4.652175, 5.23152, 12.682466], [12.772528, 6.427928, 12.688903], [11.302258, 2.041813, 10.623472], [4.92672, 3.211553, 10.621152], [4.346833, 7.267445, 10.638563], [9.557054, -0.288354, 10.606198], [8.972521, 3.781644, 10.632001], [4.633031, 5.271161, 8.556635], [1.143601, 0.549005, 8.559191], [9.239954, 1.753358, 8.556327], [2.892135, 2.911059, 8.624218], [11.051292, 4.066252, 8.560885], [9.622297, -0.343905, 6.566295], [9.039799, 3.837837, 6.569325], [2.54138, 4.888377, 6.564607], [4.867013, 3.25665, 6.570838], [4.343927, 7.269624, 6.291153], [5.221992, 1.184024, 16.868183], [11.020399, 7.07196, 17.153399], [8.208734, 1.210232, 17.144557], [8.0545, 4.089196, 17.155317], [8.138279, 6.927737, 17.158109], [6.657625, 2.61522, 19.135434], [9.578254, -0.254604, 19.209743], [6.693212, 8.479955, 19.145634], [9.608382, 5.526591, 19.141016], [6.644425, -0.234251, 19.136112], [5.801862, 2.935304, 0.013486], [5.813641, 5.836731, 0.012516], [2.906597, 0.036599, 0.026096], [11.022306, 6.99508, 21.198549], [5.792922, 0.034452, 0.010616], [7.270053, 4.415517, 2.085563], [7.286123, 7.268958, 2.084955], [4.320367, 1.504574, 2.087289], [7.23558, -1.448639, 2.076915], [4.348407, 7.284535, 2.014704], [8.702893, 5.831121, 4.346884], [5.788105, 0.105654, 4.076971], [5.876891, 2.94565, 4.077123], [5.723331, 5.825421, 4.071471], [2.905991, -0.048059, 4.072518], [7.179894, 1.5071, 14.659133], [6.71451, 5.536055, 14.901886], [3.238987, 0.812841, 14.665241], [8.460798, 7.869664, 14.639524], [10.658361, 6.04767, 14.662987], [6.394114, 7.498971, 12.685269], [8.673313, 5.809412, 12.661718], [5.209817, 1.181088, 12.616612], [7.559609, -0.599885, 12.682764], [6.960729, 3.551229, 12.688043], [5.507943, -0.875867, 10.637465], [10.713869, 6.105697, 10.63186], [7.250115, 1.461287, 10.638189], [6.669769, 5.524914, 10.61755], [3.177195, 0.8671, 10.622672], [7.535182, -0.535588, 8.549989], [6.949598, 3.453913, 8.551882], [6.339266, 7.558733, 8.550981], [8.695567, 5.813577, 8.616088], [5.248082, 1.163502, 8.568717], [6.718498, 5.467799, 6.564592], [3.24072, 0.936398, 6.570334], [5.449527, -0.914888, 6.565487], [10.672722, 6.153247, 6.571001], [7.246562, 1.465136, 6.291079]]}, "relaxed_by_dft_angstrom": {"symbols": ["Ag", "Ag", "Ag", "Ag", "Ag", "Ag", "Ag", "Ag", "Ag", "Ag", "Ag", "Ag", "Ag", "Ag", "Ag", "Ag", "Ag", "Ag", "Ag", "Ag", "Ag", "Ag", "Ag", "Ag", "Ag", "Ag", "Ag", "Ag", "Ag", "Ag", "Ag", "Ag", "Ag", "Ag", "Ag", "Ag", "Ag", "Ag", "Ag", "Ag", "Ag", "Ag", "Ag", "Ag", "Ag", "Ag", "Ag", "Ag", "Ag", "Ag", "Ag", "Ag", "Ag", "Ag", "Ag", "Ag", "Ag", "Ag", "Ag", "Ag", "Ag", "Ag", "Ag", "Ag", "Ag", "Ag", "Ag", "Ag", "Ag", "Ag", "Ag", "Ag", "Ag", "Ag", "Ag", "Ag", "Ag", "Ag", "Ag", "Ag", "Ag", "Tc", "Ag", "Ag", "Ag", "Ag", "Ag", "Ag", "Ag", "Ag", "Ag", "Ag", "Ag", "Ag", "Ag", "Ag", "Ag", "Ag", "Ag", "Ag"], "cell": [[8.707596, -2.902532, 0.0], [2.902532, 8.707596, 0.0], [2.322026, 1.161013, 21.199068]], "positions": [[11.025139, 4.08835, 16.882673], [5.212692, 4.178645, 17.154299], [5.295594, 7.015674, 17.156006], [2.241901, 1.182713, 17.160216], [11.037945, 1.121625, 17.161736], [12.457946, 5.519552, 19.147485], [6.672201, 5.55156, 19.216642], [9.595226, 2.674462, 19.158523], [3.799213, 2.622121, 19.141509], [3.740552, 5.567859, 19.146349], [-0.002631, 0.029911, 0.014099], [8.715606, 0.028648, 0.014669], [8.713581, 2.938234, 0.032262], [5.214659, 4.090711, 21.199307], [2.889033, 5.839789, 0.014524], [1.465256, 1.509152, 2.080581], [10.188081, 1.460938, 2.086091], [10.129631, 4.405331, 2.092471], [4.332908, 4.356089, 2.072472], [7.250991, 1.478947, 2.011295], [2.898133, 2.924765, 4.349673], [2.89196, 5.904218, 4.073647], [11.682366, 5.847488, 4.073347], [8.629703, 0.018972, 4.069827], [8.714453, 2.8539, 4.070088], [4.291052, 7.313532, 14.667691], [9.573133, -0.273348, 14.951739], [9.023431, 3.735068, 14.664532], [11.353359, 2.097738, 14.66748], [4.859179, 3.152216, 14.679457], [9.274205, 1.705788, 12.6869], [2.855992, 2.911763, 12.675705], [11.007429, 4.076654, 12.616188], [4.658606, 5.229207, 12.682997], [12.767385, 6.43133, 12.687443], [11.303626, 2.04013, 10.615663], [4.925555, 3.213626, 10.612379], [4.34711, 7.2687, 10.62956], [9.557439, -0.289522, 10.599304], [8.974969, 3.771885, 10.620107], [4.629026, 5.271668, 8.543145], [1.148661, 0.549458, 8.545136], [9.240016, 1.748895, 8.543336], [2.891452, 2.91129, 8.615035], [11.050389, 4.06771, 8.554051], [9.621175, -0.344584, 6.554103], [9.041555, 3.835928, 6.55955], [2.540932, 4.890734, 6.553897], [4.870136, 3.257742, 6.560528], [4.345632, 7.269531, 6.279369], [5.221538, 1.18931, 16.880078], [11.013699, 7.073867, 17.15798], [8.207259, 1.215448, 17.152758], [8.056805, 4.094883, 17.163777], [8.132734, 6.930458, 17.164998], [6.656037, 2.619699, 19.140187], [9.574877, -0.25638, 19.217892], [6.693095, 8.478286, 19.155266], [9.606705, 5.528442, 19.149072], [6.646719, -0.233883, 19.143073], [5.802132, 2.935436, 0.016081], [5.815425, 5.834668, 0.015086], [2.908337, 0.03679, 0.024231], [11.021706, 6.994481, 21.208806], [5.791245, 0.03556, 0.013198], [7.272374, 4.41174, 2.087782], [7.284308, 7.267822, 2.085888], [4.321743, 1.503566, 2.086349], [7.235348, -1.44888, 2.076471], [4.350971, 7.284129, 2.009688], [8.704247, 5.82763, 4.352611], [5.789974, 0.100194, 4.072478], [5.874074, 2.942425, 4.073481], [5.727287, 5.82268, 4.068099], [2.906765, -0.045504, 4.068955], [7.183948, 1.507557, 14.669222], [6.688062, 5.535096, 14.929238], [3.23606, 0.821402, 14.675005], [8.461995, 7.886525, 14.660186], [10.674521, 6.049247, 14.675837], [6.380602, 7.515941, 12.686302], [8.669684, 5.807392, 12.670748], [5.205908, 1.176693, 12.613634], [7.567764, -0.584819, 12.685376], [6.949801, 3.530904, 12.689356], [5.507426, -0.867996, 10.624009], [10.723317, 6.108831, 10.619766], [7.250356, 1.461052, 10.629735], [6.659349, 5.522246, 10.609264], [3.177818, 0.867309, 10.613172], [7.533519, -0.536465, 8.539276], [6.951497, 3.455019, 8.543074], [6.341306, 7.555389, 8.543035], [8.694589, 5.812502, 8.612344], [5.247499, 1.168163, 8.557877], [6.716113, 5.467422, 6.555238], [3.244415, 0.933901, 6.559661], [5.4508, -0.913173, 6.555657], [10.676236, 6.151339, 6.561581], [7.246514, 1.464867, 6.279538]]}}, {"cell": "Σ5(100) twist boundary with one Tc", "site": "in place of one Ag, 0.0 Å from site 2, 12 neighbours at 2.97–3.04 Å and the next at 4.05, +3.0 µB", "energy_from_the_grain_eV": -0.005, "dft_version": "0.2.0", "k_mesh": [4, 4, 2], "energy_eV": -758192.3929011864, "stress_GPa": [[1.1287, -0.027, -0.0066], [-0.027, 1.1693, 0.0042], [-0.0066, 0.0042, 0.3129]], "total_site_moment_bohr_magnetons": 2.99, "start_made_by": "relaxation in the learned potential PET-OMat", "start_angstrom": {"symbols": ["Ag", "Ag", "Ag", "Ag", "Ag", "Ag", "Ag", "Ag", "Ag", "Ag", "Ag", "Ag", "Ag", "Ag", "Ag", "Ag", "Ag", "Ag", "Ag", "Ag", "Ag", "Ag", "Ag", "Ag", "Ag", "Ag", "Ag", "Ag", "Ag", "Ag", "Ag", "Ag", "Ag", "Ag", "Ag", "Ag", "Ag", "Ag", "Ag", "Ag", "Ag", "Ag", "Ag", "Ag", "Ag", "Ag", "Ag", "Ag", "Ag", "Ag", "Tc", "Ag", "Ag", "Ag", "Ag", "Ag", "Ag", "Ag", "Ag", "Ag", "Ag", "Ag", "Ag", "Ag", "Ag", "Ag", "Ag", "Ag", "Ag", "Ag", "Ag", "Ag", "Ag", "Ag", "Ag", "Ag", "Ag", "Ag", "Ag", "Ag", "Ag", "Ag", "Ag", "Ag", "Ag", "Ag", "Ag", "Ag", "Ag", "Ag", "Ag", "Ag", "Ag", "Ag", "Ag", "Ag", "Ag", "Ag", "Ag", "Ag"], "cell": [[8.707596, -2.902532, 0.0], [2.902532, 8.707596, 0.0], [2.322026, 1.161013, 21.199068]], "positions": [[11.022335, 4.085765, 16.885329], [5.213865, 4.135295, 17.15876], [5.292361, 6.992212, 17.155514], [2.273996, 1.184591, 17.163513], [11.019773, 1.117588, 17.161431], [12.459487, 5.512598, 19.137283], [6.669726, 5.544265, 19.208406], [9.59092, 2.666255, 19.147772], [3.805782, 2.610292, 19.129813], [3.737387, 5.562981, 19.13591], [-0.005247, 0.024801, 0.007913], [8.714493, 0.022549, 0.004291], [8.708546, 2.933162, 0.025202], [5.211803, 4.085902, 21.192129], [2.889721, 5.835779, 0.004231], [1.461503, 1.507855, 2.077341], [10.184654, 1.456598, 2.079231], [10.123824, 4.401189, 2.08049], [4.328292, 4.351021, 2.069857], [7.247853, 1.47569, 2.008858], [2.895904, 2.923565, 4.341357], [2.883554, 5.905082, 4.069114], [11.680558, 5.842647, 4.06809], [8.622837, 0.014054, 4.065373], [8.708296, 2.850547, 4.064773], [4.286926, 7.316724, 14.666974], [9.570054, -0.274026, 14.950793], [9.043159, 3.734709, 14.671795], [11.360061, 2.099694, 14.66804], [4.854687, 3.134582, 14.691309], [9.274575, 1.718117, 12.691503], [2.856425, 2.916685, 12.684338], [11.01619, 4.0786, 12.615426], [4.670889, 5.229094, 12.691365], [12.768376, 6.437455, 12.693243], [11.312758, 2.045132, 10.618245], [4.929927, 3.215183, 10.622183], [4.352099, 7.273481, 10.634133], [9.562266, -0.278961, 10.605156], [8.983881, 3.776851, 10.617968], [4.638011, 5.274513, 8.547063], [1.149957, 0.55663, 8.548748], [9.244757, 1.757528, 8.547105], [2.896405, 2.914556, 8.618226], [11.056385, 4.073624, 8.556425], [9.624877, -0.333242, 6.557987], [9.047089, 3.842614, 6.559492], [2.550403, 4.892647, 6.559511], [4.871215, 3.257055, 6.563796], [4.345083, 7.271885, 6.28576], [5.219661, 1.184535, 16.905143], [11.030056, 7.061891, 17.157925], [8.168749, 1.194633, 17.159119], [8.05201, 4.094431, 17.161791], [8.12773, 6.947325, 17.163923], [6.644499, 2.600715, 19.127866], [9.572897, -0.261122, 19.209268], [6.697799, 8.480721, 19.136555], [9.603564, 5.519139, 19.137854], [6.632559, -0.23605, 19.127893], [5.795859, 2.927131, 0.00412], [5.811014, 5.830279, 0.007076], [2.902465, 0.030167, 0.033256], [11.016523, 6.991232, 21.189609], [5.788748, 0.029927, 0.008569], [7.267453, 4.411093, 2.078841], [7.283544, 7.262621, 2.077372], [4.317664, 1.500853, 2.079099], [7.231695, -1.4538, 2.070009], [4.34523, 7.277757, 2.008715], [8.700736, 5.830518, 4.338136], [5.786477, 0.102513, 4.06899], [5.873021, 2.941387, 4.067364], [5.719273, 5.820955, 4.066031], [2.90541, -0.052351, 4.065388], [7.173895, 1.530812, 14.688237], [6.669558, 5.531968, 14.951058], [3.252994, 0.814379, 14.691658], [8.474138, 7.921436, 14.689476], [10.67731, 6.053263, 14.672701], [6.377761, 7.521673, 12.693675], [8.663956, 5.824961, 12.684374], [5.211468, 1.175876, 12.616746], [7.574014, -0.569264, 12.693835], [6.958593, 3.537058, 12.69422], [5.506911, -0.857207, 10.623322], [10.733579, 6.118655, 10.618249], [7.254526, 1.467966, 10.638219], [6.661388, 5.526203, 10.605299], [3.178401, 0.874497, 10.622993], [7.538149, -0.52902, 8.546965], [6.955268, 3.457931, 8.5479], [6.34295, 7.563473, 8.547584], [8.700126, 5.818254, 8.617134], [5.250988, 1.170818, 8.559852], [6.723739, 5.470614, 6.556423], [3.239692, 0.939519, 6.562187], [5.451632, -0.911218, 6.559872], [10.675334, 6.161615, 6.562539], [7.248388, 1.467812, 6.284519]]}, "relaxed_by_dft_angstrom": {"symbols": ["Ag", "Ag", "Ag", "Ag", "Ag", "Ag", "Ag", "Ag", "Ag", "Ag", "Ag", "Ag", "Ag", "Ag", "Ag", "Ag", "Ag", "Ag", "Ag", "Ag", "Ag", "Ag", "Ag", "Ag", "Ag", "Ag", "Ag", "Ag", "Ag", "Ag", "Ag", "Ag", "Ag", "Ag", "Ag", "Ag", "Ag", "Ag", "Ag", "Ag", "Ag", "Ag", "Ag", "Ag", "Ag", "Ag", "Ag", "Ag", "Ag", "Ag", "Tc", "Ag", "Ag", "Ag", "Ag", "Ag", "Ag", "Ag", "Ag", "Ag", "Ag", "Ag", "Ag", "Ag", "Ag", "Ag", "Ag", "Ag", "Ag", "Ag", "Ag", "Ag", "Ag", "Ag", "Ag", "Ag", "Ag", "Ag", "Ag", "Ag", "Ag", "Ag", "Ag", "Ag", "Ag", "Ag", "Ag", "Ag", "Ag", "Ag", "Ag", "Ag", "Ag", "Ag", "Ag", "Ag", "Ag", "Ag", "Ag", "Ag"], "cell": [[8.707596, -2.902532, 0.0], [2.902532, 8.707596, 0.0], [2.322026, 1.161013, 21.199068]], "positions": [[11.023034, 4.086843, 16.880902], [5.205445, 4.149449, 17.154776], [5.294542, 7.002556, 17.156132], [2.259529, 1.176331, 17.158937], [11.027888, 1.11743, 17.161314], [12.45647, 5.514926, 19.144618], [6.66911, 5.544277, 19.213604], [9.591332, 2.664997, 19.157227], [3.799235, 2.611002, 19.141723], [3.738743, 5.562956, 19.142964], [-0.006974, 0.024783, 0.018713], [8.712018, 0.022813, 0.015562], [8.70933, 2.931758, 0.033185], [5.209707, 4.087041, 21.204447], [2.885583, 5.83421, 0.015376], [1.462327, 1.505667, 2.085582], [10.181823, 1.454318, 2.088756], [10.125104, 4.399569, 2.091421], [4.328679, 4.351277, 2.074447], [7.246546, 1.476883, 2.015949], [2.897666, 2.924509, 4.350384], [2.88532, 5.898651, 4.073794], [11.678093, 5.841478, 4.072129], [8.622223, 0.011589, 4.070031], [8.712079, 2.850099, 4.071344], [4.289221, 7.326465, 14.670166], [9.570848, -0.271563, 14.948885], [9.038882, 3.732564, 14.670463], [11.364557, 2.100075, 14.66788], [4.873125, 3.156373, 14.671885], [9.28135, 1.718008, 12.683304], [2.859968, 2.91982, 12.672973], [11.018046, 4.080631, 12.610838], [4.668813, 5.239893, 12.681906], [12.76033, 6.437638, 12.684688], [11.314684, 2.046075, 10.612208], [4.928637, 3.218201, 10.615041], [4.351253, 7.277595, 10.624623], [9.561944, -0.281211, 10.602358], [8.985697, 3.772368, 10.611809], [4.636822, 5.276244, 8.541459], [1.151043, 0.558499, 8.542809], [9.247379, 1.753929, 8.543964], [2.894141, 2.912334, 8.618601], [11.054975, 4.074213, 8.556498], [9.624969, -0.333799, 6.552062], [9.047652, 3.8388, 6.558791], [2.552314, 4.894035, 6.559893], [4.874047, 3.256898, 6.564248], [4.347451, 7.2714, 6.278772], [5.218435, 1.185927, 16.873067], [11.01859, 7.065893, 17.155998], [8.181739, 1.204885, 17.156189], [8.051478, 4.087114, 17.161408], [8.134548, 6.936614, 17.161215], [6.64456, 2.608106, 19.142004], [9.571655, -0.261839, 19.214324], [6.695884, 8.475274, 19.154158], [9.601974, 5.518578, 19.143924], [6.638644, -0.236788, 19.142802], [5.79818, 2.929157, 0.014807], [5.812099, 5.826779, 0.018588], [2.904064, 0.029681, 0.038721], [11.017317, 6.988794, 21.203602], [5.788131, 0.030807, 0.019132], [7.271565, 4.407921, 2.088987], [7.281438, 7.259853, 2.088268], [4.320034, 1.500672, 2.087719], [7.230691, -1.453671, 2.075388], [4.344926, 7.277548, 2.013927], [8.704894, 5.827383, 4.350201], [5.78561, 0.097621, 4.074229], [5.871654, 2.941919, 4.074018], [5.721854, 5.817192, 4.069626], [2.905417, -0.049449, 4.068073], [7.191796, 1.513741, 14.670214], [6.668623, 5.53287, 14.949238], [3.235631, 0.83772, 14.671186], [8.454097, 7.905417, 14.66885], [10.668533, 6.057594, 14.673107], [6.374108, 7.52398, 12.685111], [8.663594, 5.818597, 12.670413], [5.213146, 1.177106, 12.610421], [7.570482, -0.570823, 12.683805], [6.960091, 3.534123, 12.684439], [5.506571, -0.857911, 10.614526], [10.730759, 6.119534, 10.610163], [7.255046, 1.468614, 10.628561], [6.659032, 5.524548, 10.600988], [3.179243, 0.871339, 10.617322], [7.539167, -0.529983, 8.54195], [6.956178, 3.459124, 8.54441], [6.344467, 7.560302, 8.543198], [8.697952, 5.815149, 8.615041], [5.249634, 1.172311, 8.559747], [6.721773, 5.471036, 6.552414], [3.243448, 0.935396, 6.559931], [5.456747, -0.9103, 6.560064], [10.680051, 6.158736, 6.561563], [7.24952, 1.466901, 6.281033]]}}, {"cell": "Σ5(100) twist boundary with one Tc", "site": "in place of one Ag, 0.0 Å from site 1, with like sites only 2.71 Å apart, 10 neighbours at 2.69–2.96 Å and the next at 3.64, +2.7 µB", "energy_from_the_grain_eV": 0.094, "dft_version": "0.2.0", "k_mesh": [4, 4, 2], "energy_eV": -758192.2932227928, "stress_GPa": [[1.1096, -0.0188, 0.0065], [-0.0188, 1.1562, 0.0056], [0.0065, 0.0056, 0.3161]], "total_site_moment_bohr_magnetons": 2.7, "start_made_by": "relaxation in the learned potential PET-OMat", "start_angstrom": {"symbols": ["Ag", "Ag", "Ag", "Tc", "Ag", "Ag", "Ag", "Ag", "Ag", "Ag", "Ag", "Ag", "Ag", "Ag", "Ag", "Ag", "Ag", "Ag", "Ag", "Ag", "Ag", "Ag", "Ag", "Ag", "Ag", "Ag", "Ag", "Ag", "Ag", "Ag", "Ag", "Ag", "Ag", "Ag", "Ag", "Ag", "Ag", "Ag", "Ag", "Ag", "Ag", "Ag", "Ag", "Ag", "Ag", "Ag", "Ag", "Ag", "Ag", "Ag", "Ag", "Ag", "Ag", "Ag", "Ag", "Ag", "Ag", "Ag", "Ag", "Ag", "Ag", "Ag", "Ag", "Ag", "Ag", "Ag", "Ag", "Ag", "Ag", "Ag", "Ag", "Ag", "Ag", "Ag", "Ag", "Ag", "Ag", "Ag", "Ag", "Ag", "Ag", "Ag", "Ag", "Ag", "Ag", "Ag", "Ag", "Ag", "Ag", "Ag", "Ag", "Ag", "Ag", "Ag", "Ag", "Ag", "Ag", "Ag", "Ag", "Ag"], "cell": [[8.707596, -2.902532, 0.0], [2.902532, 8.707596, 0.0], [2.322026, 1.161013, 21.199068]], "positions": [[11.036486, 4.076089, 16.88863], [5.24434, 4.196075, 17.153222], [5.345354, 7.064195, 17.129888], [2.279389, 1.206631, 17.195709], [11.071387, 1.097736, 17.148722], [12.503016, 5.516202, 19.125014], [6.699609, 5.558339, 19.203496], [9.620528, 2.665771, 19.146837], [3.820475, 2.622215, 19.121899], [3.768588, 5.574487, 19.131846], [0.024649, 0.030174, 0.00626], [8.740812, 0.030114, 0.00892], [8.740647, 2.933022, 0.021694], [5.241377, 4.093261, 21.186286], [2.919536, 5.83937, 0.009586], [1.488565, 1.509079, 2.075928], [10.214895, 1.460396, 2.077378], [10.153405, 4.405021, 2.082702], [4.360944, 4.355333, 2.069591], [7.271194, 1.478085, 2.008715], [2.906704, 2.92512, 4.338147], [2.917346, 5.904876, 4.066475], [11.705477, 5.849517, 4.075922], [8.64572, 0.020689, 4.058411], [8.743586, 2.847272, 4.069378], [4.247293, 7.324834, 14.680824], [9.605322, -0.321836, 14.992397], [9.010759, 3.728422, 14.666205], [11.321386, 2.103198, 14.663548], [4.810323, 3.13934, 14.696435], [9.244917, 1.70865, 12.689644], [2.828531, 2.905216, 12.685696], [10.986582, 4.080905, 12.624165], [4.637531, 5.227464, 12.697521], [12.734835, 6.433148, 12.697035], [11.281717, 2.040703, 10.625939], [4.898337, 3.211546, 10.621321], [4.320229, 7.267793, 10.637204], [9.534123, -0.283777, 10.606436], [8.952732, 3.775628, 10.62346], [4.604772, 5.271748, 8.546457], [1.120558, 0.552404, 8.550055], [9.219573, 1.756243, 8.550616], [2.869598, 2.915144, 8.616851], [11.028005, 4.070201, 8.560671], [9.601039, -0.335512, 6.562014], [9.011708, 3.843338, 6.570564], [2.515674, 4.895568, 6.551631], [4.845708, 3.257327, 6.555573], [4.333985, 7.268314, 6.286068], [5.184578, 1.182548, 16.891415], [11.08816, 7.050903, 17.164685], [8.223315, 1.202374, 17.144623], [8.073968, 4.083301, 17.16828], [8.186239, 6.908186, 17.151691], [6.676706, 2.611363, 19.133024], [9.604086, -0.2582, 19.209797], [6.722201, 8.486305, 19.137086], [9.637512, 5.519506, 19.144276], [6.672468, -0.241477, 19.131224], [5.826473, 2.932958, 0.00453], [5.841759, 5.83609, 0.006223], [2.931542, 0.038745, 0.020963], [11.050226, 6.987607, 21.192425], [5.814271, 0.032057, 0.007716], [7.299903, 4.407853, 2.078927], [7.31131, 7.264907, 2.074263], [4.343263, 1.507526, 2.083142], [7.258573, -1.453584, 2.068155], [4.373447, 7.286095, 2.008377], [8.715456, 5.824662, 4.341129], [5.812783, 0.09962, 4.065035], [5.902809, 2.947089, 4.07599], [5.75044, 5.827414, 4.059519], [2.934438, -0.052368, 4.064551], [7.161005, 1.513852, 14.67568], [6.649412, 5.522039, 14.945057], [3.205635, 0.791844, 14.713626], [8.424257, 7.906933, 14.657059], [10.624627, 6.062518, 14.693638], [6.342488, 7.51936, 12.68118], [8.634475, 5.819111, 12.680369], [5.176445, 1.174189, 12.619252], [7.547829, -0.571548, 12.694887], [6.918998, 3.530089, 12.697703], [5.477299, -0.858974, 10.617982], [10.707521, 6.116539, 10.624137], [7.223833, 1.463964, 10.632251], [6.629101, 5.519502, 10.60445], [3.147963, 0.871521, 10.619496], [7.509937, -0.532919, 8.543994], [6.923045, 3.454101, 8.551021], [6.314596, 7.561295, 8.548355], [8.676399, 5.818373, 8.620729], [5.22207, 1.168216, 8.553494], [6.698518, 5.469213, 6.5661], [3.208842, 0.940417, 6.564749], [5.421039, -0.9127, 6.550573], [10.653189, 6.155053, 6.559508], [7.234353, 1.463454, 6.286178]]}, "relaxed_by_dft_angstrom": {"symbols": ["Ag", "Ag", "Ag", "Tc", "Ag", "Ag", "Ag", "Ag", "Ag", "Ag", "Ag", "Ag", "Ag", "Ag", "Ag", "Ag", "Ag", "Ag", "Ag", "Ag", "Ag", "Ag", "Ag", "Ag", "Ag", "Ag", "Ag", "Ag", "Ag", "Ag", "Ag", "Ag", "Ag", "Ag", "Ag", "Ag", "Ag", "Ag", "Ag", "Ag", "Ag", "Ag", "Ag", "Ag", "Ag", "Ag", "Ag", "Ag", "Ag", "Ag", "Ag", "Ag", "Ag", "Ag", "Ag", "Ag", "Ag", "Ag", "Ag", "Ag", "Ag", "Ag", "Ag", "Ag", "Ag", "Ag", "Ag", "Ag", "Ag", "Ag", "Ag", "Ag", "Ag", "Ag", "Ag", "Ag", "Ag", "Ag", "Ag", "Ag", "Ag", "Ag", "Ag", "Ag", "Ag", "Ag", "Ag", "Ag", "Ag", "Ag", "Ag", "Ag", "Ag", "Ag", "Ag", "Ag", "Ag", "Ag", "Ag", "Ag"], "cell": [[8.707596, -2.902532, 0.0], [2.902532, 8.707596, 0.0], [2.322026, 1.161013, 21.199068]], "positions": [[11.033804, 4.092541, 16.8844], [5.240174, 4.164932, 17.160891], [5.316884, 7.014093, 17.159703], [2.266486, 1.178088, 17.124518], [11.061411, 1.111664, 17.155163], [12.486442, 5.52087, 19.142262], [6.698114, 5.551304, 19.219435], [9.619094, 2.667855, 19.158989], [3.817286, 2.616714, 19.132105], [3.765174, 5.566863, 19.145856], [0.024957, 0.029147, 0.020515], [8.740939, 0.026356, 0.01877], [8.738524, 2.933727, 0.032247], [5.240174, 4.090244, 21.200176], [2.917182, 5.840084, 0.017893], [1.492314, 1.505624, 2.086128], [10.213587, 1.459008, 2.083556], [10.153437, 4.405454, 2.091135], [4.359685, 4.355411, 2.076645], [7.273036, 1.478307, 2.016374], [2.90715, 2.924807, 4.350411], [2.91557, 5.900869, 4.069914], [11.701338, 5.848533, 4.079158], [8.650834, 0.018449, 4.063238], [8.744106, 2.849566, 4.074537], [4.274141, 7.337172, 14.689599], [9.57035, -0.291373, 14.95206], [9.00956, 3.729338, 14.66819], [11.326968, 2.104912, 14.663813], [4.826461, 3.154996, 14.685616], [9.244958, 1.714045, 12.684152], [2.830856, 2.914516, 12.669021], [10.994684, 4.076742, 12.620179], [4.638396, 5.235675, 12.692249], [12.73369, 6.429457, 12.683735], [11.280223, 2.042173, 10.617667], [4.897866, 3.217097, 10.614279], [4.321764, 7.266053, 10.626552], [9.531895, -0.284618, 10.601111], [8.955947, 3.773522, 10.618807], [4.60562, 5.2698, 8.540949], [1.12155, 0.552084, 8.546427], [9.220879, 1.753687, 8.545266], [2.868692, 2.914362, 8.616531], [11.026822, 4.069866, 8.557966], [9.598786, -0.335397, 6.561488], [9.014972, 3.840373, 6.567752], [2.521248, 4.896572, 6.550649], [4.851056, 3.252404, 6.556513], [4.335833, 7.266627, 6.279596], [5.213179, 1.182055, 16.882322], [11.043482, 7.073408, 17.153733], [8.226186, 1.215084, 17.147591], [8.075304, 4.089614, 17.169539], [8.157056, 6.92286, 17.160402], [6.679936, 2.612776, 19.144698], [9.604079, -0.267783, 19.217551], [6.714781, 8.486031, 19.148678], [9.631596, 5.524605, 19.148661], [6.669546, -0.237466, 19.140353], [5.826385, 2.933296, 0.019411], [5.84085, 5.835039, 0.017336], [2.933806, 0.03711, 0.031408], [11.044869, 6.989874, 21.206456], [5.815026, 0.033675, 0.016238], [7.299109, 4.406029, 2.088768], [7.309604, 7.265153, 2.08304], [4.344272, 1.507425, 2.094909], [7.259493, -1.451545, 2.074067], [4.374385, 7.285117, 2.015986], [8.713798, 5.824191, 4.35084], [5.815615, 0.094746, 4.069641], [5.899978, 2.945512, 4.081007], [5.751777, 5.823214, 4.064385], [2.937349, -0.052967, 4.07333], [7.166079, 1.510001, 14.674375], [6.651846, 5.526041, 14.951651], [3.229197, 0.823351, 14.636686], [8.429875, 7.897776, 14.658658], [10.639695, 6.058203, 14.680055], [6.3494, 7.512651, 12.670737], [8.640289, 5.814832, 12.674224], [5.193668, 1.177656, 12.600365], [7.543639, -0.570614, 12.682804], [6.921469, 3.531849, 12.691825], [5.479274, -0.861572, 10.611746], [10.707605, 6.11358, 10.619582], [7.228057, 1.468077, 10.62149], [6.631567, 5.517107, 10.600204], [3.149659, 0.869053, 10.613577], [7.508534, -0.534503, 8.541325], [6.926249, 3.45586, 8.547237], [6.316225, 7.556677, 8.544225], [8.675919, 5.81762, 8.61963], [5.221686, 1.168912, 8.554396], [6.697546, 5.468472, 6.562157], [3.210187, 0.937295, 6.56526], [5.423545, -0.909904, 6.550826], [10.657291, 6.153184, 6.559254], [7.237188, 1.462749, 6.280681]]}}], "run_times": ["r²SCAN equation of state in the DFT code (1 atoms): 14 s on 16 vCPUs (Intel Xeon).", "vibrations with the learned potential PET-OMat (108 atoms): 63 s on 16 vCPUs (Intel Xeon).", "search for sites, and vibrations, with the learned potential PET-OMat, 4 runs (88 to 108 atoms): 133 to 233 s each on 16 vCPUs (AMD EPYC).", "r²SCAN relaxation, 4 runs (88 to 108 atoms): 119 to 204 s each on 16 vCPUs (AMD EPYC, Intel Xeon).", "r²SCAN relaxation, 11 runs (88 to 108 atoms): 351 to 2,567 s each on 60 vCPUs (AMD EPYC).", "search for the boundary's structure with the learned potential PET-OMat, 3 runs (88 to 100 atoms): 48 to 56 s each on 16 vCPUs (Intel Xeon)."]}